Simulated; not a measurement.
{"series": "O K edges: oxygen vacancies in amorphous InGaZnO₄", "what_changes": "the site", "about": "These values are gathered from the members' own records, and the series may have further members that aren't given here. A pair of members is compared in the methods that have both. The methods disagree on it if two put it in opposite orders, each by more than any stated margin, and it's otherwise too close to tell if one is within that margin. Signs are counted likewise. A percentage is null where the mean size is within the margin. Agreement between methods doesn't show that they're right.", "quantities": [{"quantity": "the edge of the most changed O within 4 Å at charge +2, in eV", "methods_and_checks": ["Plane-wave PAW DFT in VASP 6.6.1, with the potentials In_d, Ga_d_GW, Zn, O and H, at 450 eV, in a periodic amorphous cell of about 72 metal atoms, made self-consistent at the one k-point (¼, ¼, ¼). Each run begins with a rough one in PBEsol, which in a charged cell gives a BRMIX warning, as it starts from neutral atoms. Every run is a single point at a structure that r²SCAN relaxed in our DFT code, in a cell that a learned potential had quenched. A defect's structure is a minimum from a search about one site. It needn't be the lowest there, nor its charge the stable one. Its O are matched to the perfect film's by the least movement, which also names any vacant site, and a distance from the defect is from the nearest of that site and its H. The O K edge is the absorption of X-rays by one O's 1s electron, in the dipole approximation, as the mean of three polarisations. The cell is made self-consistent, without spin, with a whole 1s electron or half of one taken from that O and from the cell, in the meta-GGA r²SCAN or LAK. With that density held, the empty levels are found at four special k-points. A line's energy is its level, plus the cost in total energy of the whole hole in the same functional, plus one constant for each method, which puts crystalline ZnO's highest peak at 537.6 eV, the median of seven published spectra, which span 1.1 eV. Lines are Gaussians, 1 eV wide at half height, and there are no vibrations or excitations of a second electron. Everything is for 528 to 548 eV. The edge is where the cross-section first reaches 0.25 Mb, the mean energy is weighted by it, and a peak is a maximum that stands out by 3% of the highest. An initial-state shift is the depth of r²SCAN's 1s level with no hole, less the mean in the perfect cell. For that, the levels of the half of the atoms that lie furthest from the defect are aligned with the perfect cell's. The O is the hydroxyl's, or at a vacancy the one within 4 Å whose level the vacancy changes most, up or down. It's compared with the O at the same site of the perfect film. A film's spectrum would be the mean over all its O. The initial-state shifts aren't corrected for the charged defect's periodic images or background. In, Ga and Zn count as bonded to O within 2.65, 2.35 and 2.5 Å, and to H within 2.45, 2.2 and 2.25, and H to O within 1.3. At three sites in r²SCAN with a whole hole, a 3×3×3 mesh in place of the four k-points changed the cross-section by 1% on average, and moved the edge and peaks by at most 0.1 eV, though a faint peak can come or go. No larger cell was tried, and no second code has repeated a spectrum. Six measured peaks of crystalline β-Ga₂O₃, In₂O₃ and Mg(OH)₂ were compared with our nearest ones. On the scale that we had fixed beforehand, from the highest peaks of ZnO and MgO, r²SCAN's with a whole hole were 1.0 eV off on average, or 30% of the peaks' spacing, which misses our bar of 15%. That matched different peaks of MgO, so after seeing the spectra we set the scale here on ZnO alone. On it the miss is 0.5 eV (15%) with a whole hole in either functional, which is no fresh test. Half a hole does as well on the oxides, but gives no separate first peak in the hydroxide. The heights weren't checked, and we found no measured spectrum of a film like these or of a defect."], "members": [{"r²SCAN, half a hole": 530.83, "LAK, whole hole": 531.13}, {"note": "Its form lies over another that a wider search found at its site.", "r²SCAN, whole hole": 532.47, "r²SCAN, half a hole": 532.48}, {"r²SCAN, whole hole": 531.67, "r²SCAN, half a hole": 531.7, "LAK, whole hole": 531.64}, {"note": "Its form leaves a lasting rearrangement of the film."}, {"r²SCAN, whole hole": 531.78, "LAK, whole hole": 531.63}, {"member": "cell 1, site 81, O 135 (InGaZn)", "r²SCAN, half a hole": 531.75}, {"r²SCAN, half a hole": 531.16, "LAK, whole hole": 531.51}, {"LAK, whole hole": 531.57}, {"member": "cell 1, site 98, O 110 (InGaZn2)", "note": "Its form leaves a lasting rearrangement of the film.", "r²SCAN, whole hole": 532.03, "r²SCAN, half a hole": 531.88, "LAK, whole hole": 531.89}, {"r²SCAN, whole hole": 531.54, "r²SCAN, half a hole": 531.33}, {"r²SCAN, whole hole": 531.72, "r²SCAN, half a hole": 531.7, "LAK, whole hole": 531.62}, {"note": "Its form lies over another that a wider search found at its site.", "r²SCAN, whole hole": 531.41, "r²SCAN, half a hole": 531.32}, {"member": "cell 2, site 136, O 92 (Ga2Zn2)", "note": "Its form leaves a lasting rearrangement of the film.", "r²SCAN, whole hole": 532.45, "r²SCAN, half a hole": 532.33, "LAK, whole hole": 532.27}, {"member": "cell 2, site 148, O 112 (In2GaZn)", "r²SCAN, whole hole": 532.39, "r²SCAN, half a hole": 532.31, "LAK, whole hole": 532.3}, {"r²SCAN, half a hole": 531.15, "LAK, whole hole": 531.16}, {"note": "Its form leaves a lasting rearrangement of the film."}, {"r²SCAN, whole hole": 532.4, "r²SCAN, half a hole": 532.4, "LAK, whole hole": 532.35}, {"member": "cell 3, site 109, O 81 (InZn2)", "r²SCAN, whole hole": 531.65, "LAK, whole hole": 531.54}, {"member": "cell 3, site 110, O 166 (In2GaZn)", "note": "Its form leaves a lasting rearrangement of the film.", "r²SCAN, whole hole": 532.1}, {"member": "cell 3, site 113, O 107 (Ga2Zn)", "note": "Its form leaves a lasting rearrangement of the film.", "r²SCAN, whole hole": 532.55, "r²SCAN, half a hole": 532.83, "LAK, whole hole": 532.43}, {"note": "Its form leaves a lasting rearrangement of the film."}, {"r²SCAN, whole hole": 532.35, "r²SCAN, half a hole": 532.49, "LAK, whole hole": 532.34}, {"note": "Its form leaves a lasting rearrangement of the film."}, {"member": "cell 3, site 72, O 80 (InZn2)", "r²SCAN, whole hole": 531.54, "r²SCAN, half a hole": 531.41, "LAK, whole hole": 531.36}, {"member": "cell 3, site 99, O 138 (InGaZn2)", "note": "Its form lies over another that a wider search found at its site.", "r²SCAN, whole hole": 532.22, "r²SCAN, half a hole": 532.12, "LAK, whole hole": 532.14}, {"member": "cell 3, site 99, from a later search, O 99 (InGaZn)", "note": "Its form lies over another that a wider search found at its site.", "r²SCAN, whole hole": 531.9}, {"member": "cell 3, site 99, from a still later search, O 138 (InGaZn2)", "r²SCAN, whole hole": 532.22, "r²SCAN, half a hole": 532.07, "LAK, whole hole": 532.15}, {"r²SCAN, whole hole": 532.01, "LAK, whole hole": 531.9}, {"member": "cell 4, site 106, O 72 (InGaZn2)", "r²SCAN, whole hole": 532.48, "r²SCAN, half a hole": 532.39, "LAK, whole hole": 532.29}, {"note": "Its form lies over another that a wider search found at its site.", "r²SCAN, half a hole": 531.93, "LAK, whole hole": 531.93}, {"r²SCAN, whole hole": 531.19, "r²SCAN, half a hole": 531.02, "LAK, whole hole": 531.12}, {"r²SCAN, half a hole": 531.89}, {"member": "cell 4, site 136, O 137 (In3Ga)", "note": "Its form leaves a lasting rearrangement of the film.", "r²SCAN, whole hole": 531.36, "r²SCAN, half a hole": 531.16}, {"r²SCAN, whole hole": 531.74, "LAK, whole hole": 531.7}, {"member": "cell 4, site 73, O 163 (In2Ga)", "r²SCAN, whole hole": 531.62, "LAK, whole hole": 531.58}, {"member": "cell 4, site 92, O 92 (In3Zn)", "r²SCAN, whole hole": 531.94}, {"note": "Its form leaves a lasting rearrangement of the film.", "r²SCAN, whole hole": 532.84, "r²SCAN, half a hole": 532.78}, {"member": "cell 5, site 152, O 86 (InGaZn)", "r²SCAN, whole hole": 531.35, "r²SCAN, half a hole": 531.19}, {"r²SCAN, whole hole": 531.8, "r²SCAN, half a hole": 531.64, "LAK, whole hole": 531.72}, {"member": "cell 5, site 74, O 141 (In2GaZn)", "r²SCAN, whole hole": 531.65, "r²SCAN, half a hole": 531.58}, {"member": "cell 5, site 80, O 111 (In3Ga)", "LAK, whole hole": 531.9}, {"member": "cell 5, site 89, O 85 (InGaZn2)", "note": "Its form leaves a lasting rearrangement of the film.", "r²SCAN, whole hole": 532.25, "r²SCAN, half a hole": 532.14, "LAK, whole hole": 532.17}, {"member": "cell 5, site 92, O 76 (InGa2)", "r²SCAN, whole hole": 532.48, "r²SCAN, half a hole": 532.41, "LAK, whole hole": 532.44}, {"member": "cell 5, site 96, O 133 (Ga2Zn)", "r²SCAN, whole hole": 532.91, "r²SCAN, half a hole": 533.13, "LAK, whole hole": 532.83}, {"r²SCAN, whole hole": 531.54, "r²SCAN, half a hole": 531.39}, {"r²SCAN, whole hole": 532.34, "r²SCAN, half a hole": 532.26, "LAK, whole hole": 532.26}, {"note": "Its form lies over another that a wider search found at its site.", "r²SCAN, half a hole": 531.54}, {"r²SCAN, whole hole": 531.95, "r²SCAN, half a hole": 531.86, "LAK, whole hole": 531.87}, {"note": "Its form leaves a lasting rearrangement of the film.", "r²SCAN, whole hole": 531.83}, {"member": "cell 6, site 161, O 97 (InGa2Zn)", "r²SCAN, whole hole": 532.67, "r²SCAN, half a hole": 532.69, "LAK, whole hole": 532.54}, {"member": "cell 6, site 166, O 108 (Ga2Zn2)", "note": "Its form lies over another that a wider search found at its site.", "r²SCAN, whole hole": 531.94, "LAK, whole hole": 531.74}, {"r²SCAN, whole hole": 532.51, "r²SCAN, half a hole": 532.3, "LAK, whole hole": 532.41}, {"member": "cell 6, site 92, O 114 (InGaZn2)", "note": "Its form leaves a lasting rearrangement of the film. Its form lies over another that a wider search found at its site.", "r²SCAN, whole hole": 532.29, "r²SCAN, half a hole": 532.16}, {"member": "cell 6, site 92, from a later search, O 109 (InGaZn2)", "note": "Its form lies over another that a wider search found at its site.", "r²SCAN, whole hole": 532.33, "LAK, whole hole": 532.18}, {"member": "cell 6, site 92, from a still later search, O 118 (In2Ga)", "r²SCAN, whole hole": 530.88, "r²SCAN, half a hole": 530.96, "LAK, whole hole": 530.73}, {"member": "cell 7, site 105, O 149 (In2GaZn)", "r²SCAN, whole hole": 531.94, "r²SCAN, half a hole": 531.75, "LAK, whole hole": 531.86}, {"member": "cell 7, site 114, O 117 (InGaZn2)", "r²SCAN, whole hole": 531.88}, {"member": "cell 7, site 117, O 154 (GaZn2)", "note": "Its form leaves a lasting rearrangement of the film.", "r²SCAN, whole hole": 532.25, "r²SCAN, half a hole": 532.55, "LAK, whole hole": 532.09}, {"member": "cell 7, site 124, O 149 (InGaZn2)", "r²SCAN, whole hole": 532.65, "r²SCAN, half a hole": 532.46, "LAK, whole hole": 532.59}, {"note": "Its form lies over another that a wider search found at its site.", "r²SCAN, whole hole": 531.78}, {"member": "cell 7, site 140, O 139 (In2Zn)"}, {"note": "Its form leaves a lasting rearrangement of the film."}, {"member": "cell 7, site 153, O 148 (InZn2)", "LAK, whole hole": 531.41}, {"member": "cell 8, site 111, O 79 (In3)", "note": "Its form leaves a lasting rearrangement of the film.", "r²SCAN, half a hole": 530.65, "LAK, whole hole": 530.95}, {"note": "Its form leaves a lasting rearrangement of the film.", "r²SCAN, whole hole": 531.67, "r²SCAN, half a hole": 531.55, "LAK, whole hole": 531.64}, {"member": "cell 8, site 121, O 75 (In2Zn2)", "note": "Its form lies over another that a wider search found at its site.", "LAK, whole hole": 531.65}, {"note": "Its form leaves a lasting rearrangement of the film."}, {"member": "cell 8, site 155, O 160 (In3Ga)", "r²SCAN, whole hole": 531.32, "r²SCAN, half a hole": 531.0}, {"note": "Its form leaves a lasting rearrangement of the film.", "r²SCAN, whole hole": 532.1, "r²SCAN, half a hole": 532.07, "LAK, whole hole": 532.05}, {"member": "cell 8, site 93, O 94 (InGaZn2)", "note": "Its form lies over another that a wider search found at its site.", "LAK, whole hole": 531.86}]}, {"quantity": "the mean energy of the most changed O within 4 Å at charge +2, in eV", "methods_and_checks": ["Plane-wave PAW DFT in VASP 6.6.1, with the potentials In_d, Ga_d_GW, Zn, O and H, at 450 eV, in a periodic amorphous cell of about 72 metal atoms, made self-consistent at the one k-point (¼, ¼, ¼). Each run begins with a rough one in PBEsol, which in a charged cell gives a BRMIX warning, as it starts from neutral atoms. Every run is a single point at a structure that r²SCAN relaxed in our DFT code, in a cell that a learned potential had quenched. A defect's structure is a minimum from a search about one site. It needn't be the lowest there, nor its charge the stable one. Its O are matched to the perfect film's by the least movement, which also names any vacant site, and a distance from the defect is from the nearest of that site and its H. The O K edge is the absorption of X-rays by one O's 1s electron, in the dipole approximation, as the mean of three polarisations. The cell is made self-consistent, without spin, with a whole 1s electron or half of one taken from that O and from the cell, in the meta-GGA r²SCAN or LAK. With that density held, the empty levels are found at four special k-points. A line's energy is its level, plus the cost in total energy of the whole hole in the same functional, plus one constant for each method, which puts crystalline ZnO's highest peak at 537.6 eV, the median of seven published spectra, which span 1.1 eV. Lines are Gaussians, 1 eV wide at half height, and there are no vibrations or excitations of a second electron. Everything is for 528 to 548 eV. The edge is where the cross-section first reaches 0.25 Mb, the mean energy is weighted by it, and a peak is a maximum that stands out by 3% of the highest. An initial-state shift is the depth of r²SCAN's 1s level with no hole, less the mean in the perfect cell. For that, the levels of the half of the atoms that lie furthest from the defect are aligned with the perfect cell's. The O is the hydroxyl's, or at a vacancy the one within 4 Å whose level the vacancy changes most, up or down. It's compared with the O at the same site of the perfect film. A film's spectrum would be the mean over all its O. The initial-state shifts aren't corrected for the charged defect's periodic images or background. In, Ga and Zn count as bonded to O within 2.65, 2.35 and 2.5 Å, and to H within 2.45, 2.2 and 2.25, and H to O within 1.3. At three sites in r²SCAN with a whole hole, a 3×3×3 mesh in place of the four k-points changed the cross-section by 1% on average, and moved the edge and peaks by at most 0.1 eV, though a faint peak can come or go. No larger cell was tried, and no second code has repeated a spectrum. Six measured peaks of crystalline β-Ga₂O₃, In₂O₃ and Mg(OH)₂ were compared with our nearest ones. On the scale that we had fixed beforehand, from the highest peaks of ZnO and MgO, r²SCAN's with a whole hole were 1.0 eV off on average, or 30% of the peaks' spacing, which misses our bar of 15%. That matched different peaks of MgO, so after seeing the spectra we set the scale here on ZnO alone. On it the miss is 0.5 eV (15%) with a whole hole in either functional, which is no fresh test. Half a hole does as well on the oxides, but gives no separate first peak in the hydroxide. The heights weren't checked, and we found no measured spectrum of a film like these or of a defect."], "members": [{"r²SCAN, whole hole": 538.24, "r²SCAN, half a hole": 538.33, "LAK, whole hole": 538.21}, {"note": "Its form lies over another that a wider search found at its site.", "r²SCAN, half a hole": 538.89, "LAK, whole hole": 538.57}, {"r²SCAN, whole hole": 538.74, "r²SCAN, half a hole": 538.87, "LAK, whole hole": 538.69}, {"note": "Its form leaves a lasting rearrangement of the film."}, {"r²SCAN, half a hole": 538.57, "LAK, whole hole": 538.22}, {"member": "cell 1, site 81, O 135 (InGaZn)", "r²SCAN, whole hole": 538.38, "r²SCAN, half a hole": 538.6, "LAK, whole hole": 538.33}, {"r²SCAN, whole hole": 538.27, "r²SCAN, half a hole": 538.4, "LAK, whole hole": 538.25}, {"r²SCAN, whole hole": 538.81, "r²SCAN, half a hole": 538.95}, {"member": "cell 1, site 98, O 110 (InGaZn2)", "note": "Its form leaves a lasting rearrangement of the film.", "r²SCAN, whole hole": 538.28, "r²SCAN, half a hole": 538.54}, {"LAK, whole hole": 538.12}, {"r²SCAN, whole hole": 538.38, "r²SCAN, half a hole": 538.64, "LAK, whole hole": 538.29}, {"note": "Its form lies over another that a wider search found at its site.", "r²SCAN, whole hole": 538.51, "r²SCAN, half a hole": 538.69, "LAK, whole hole": 538.48}, {"member": "cell 2, site 136, O 92 (Ga2Zn2)", "note": "Its form leaves a lasting rearrangement of the film.", "r²SCAN, whole hole": 538.42, "r²SCAN, half a hole": 538.78, "LAK, whole hole": 538.38}, {"member": "cell 2, site 148, O 112 (In2GaZn)", "r²SCAN, whole hole": 538.43, "r²SCAN, half a hole": 538.73, "LAK, whole hole": 538.39}, {"r²SCAN, whole hole": 538.36, "r²SCAN, half a hole": 538.38, "LAK, whole hole": 538.28}, {"note": "Its form leaves a lasting rearrangement of the film."}, {"r²SCAN, whole hole": 538.53, "r²SCAN, half a hole": 538.86, "LAK, whole hole": 538.51}, {"member": "cell 3, site 109, O 81 (InZn2)", "r²SCAN, whole hole": 537.97, "r²SCAN, half a hole": 538.09, "LAK, whole hole": 537.91}, {"member": "cell 3, site 110, O 166 (In2GaZn)", "note": "Its form leaves a lasting rearrangement of the film.", "r²SCAN, whole hole": 538.25, "r²SCAN, half a hole": 538.48}, {"member": "cell 3, site 113, O 107 (Ga2Zn)", "note": "Its form leaves a lasting rearrangement of the film.", "r²SCAN, whole hole": 538.6, "r²SCAN, half a hole": 539.05, "LAK, whole hole": 538.53}, {"note": "Its form leaves a lasting rearrangement of the film."}, {"r²SCAN, whole hole": 539.05, "r²SCAN, half a hole": 539.49}, {"note": "Its form leaves a lasting rearrangement of the film."}, {"member": "cell 3, site 72, O 80 (InZn2)", "r²SCAN, whole hole": 538.79, "r²SCAN, half a hole": 538.9}, {"member": "cell 3, site 99, O 138 (InGaZn2)", "note": "Its form lies over another that a wider search found at its site.", "r²SCAN, whole hole": 538.56, "r²SCAN, half a hole": 538.78, "LAK, whole hole": 538.5}, {"member": "cell 3, site 99, from a later search, O 99 (InGaZn)", "note": "Its form lies over another that a wider search found at its site.", "r²SCAN, half a hole": 538.86, "LAK, whole hole": 538.66}, {"member": "cell 3, site 99, from a still later search, O 138 (InGaZn2)", "r²SCAN, whole hole": 538.43, "r²SCAN, half a hole": 538.68, "LAK, whole hole": 538.37}, {"r²SCAN, whole hole": 538.45, "r²SCAN, half a hole": 538.77, "LAK, whole hole": 538.38}, {"member": "cell 4, site 106, O 72 (InGaZn2)", "r²SCAN, whole hole": 538.61, "r²SCAN, half a hole": 538.96, "LAK, whole hole": 538.56}, {"note": "Its form lies over another that a wider search found at its site.", "r²SCAN, whole hole": 538.5, "r²SCAN, half a hole": 538.74, "LAK, whole hole": 538.44}, {"r²SCAN, whole hole": 538.0, "r²SCAN, half a hole": 538.05, "LAK, whole hole": 537.93}, {"r²SCAN, whole hole": 538.29, "r²SCAN, half a hole": 538.53}, {"member": "cell 4, site 136, O 137 (In3Ga)", "note": "Its form leaves a lasting rearrangement of the film.", "r²SCAN, whole hole": 538.35, "r²SCAN, half a hole": 538.43, "LAK, whole hole": 538.35}, {"r²SCAN, whole hole": 538.84, "r²SCAN, half a hole": 538.99, "LAK, whole hole": 538.84}, {"member": "cell 4, site 73, O 163 (In2Ga)", "r²SCAN, whole hole": 538.14, "r²SCAN, half a hole": 538.41, "LAK, whole hole": 538.1}, {"member": "cell 4, site 92, O 92 (In3Zn)", "r²SCAN, whole hole": 538.11, "r²SCAN, half a hole": 538.25, "LAK, whole hole": 538.05}, {"note": "Its form leaves a lasting rearrangement of the film.", "LAK, whole hole": 538.64}, {"member": "cell 5, site 152, O 86 (InGaZn)", "r²SCAN, whole hole": 538.61, "LAK, whole hole": 538.54}, {"r²SCAN, whole hole": 538.42, "r²SCAN, half a hole": 538.57, "LAK, whole hole": 538.4}, {"member": "cell 5, site 74, O 141 (In2GaZn)", "r²SCAN, whole hole": 538.69, "LAK, whole hole": 538.66}, {"member": "cell 5, site 80, O 111 (In3Ga)", "r²SCAN, whole hole": 538.07, "LAK, whole hole": 538.02}, {"member": "cell 5, site 89, O 85 (InGaZn2)", "note": "Its form leaves a lasting rearrangement of the film.", "r²SCAN, whole hole": 538.45, "r²SCAN, half a hole": 538.69, "LAK, whole hole": 538.4}, {"member": "cell 5, site 92, O 76 (InGa2)", "r²SCAN, whole hole": 538.22, "r²SCAN, half a hole": 538.52, "LAK, whole hole": 538.18}, {"member": "cell 5, site 96, O 133 (Ga2Zn)", "r²SCAN, half a hole": 539.07, "LAK, whole hole": 538.57}, {"r²SCAN, whole hole": 538.25, "r²SCAN, half a hole": 538.49, "LAK, whole hole": 538.23}, {"r²SCAN, half a hole": 539.09, "LAK, whole hole": 538.75}, {"note": "Its form lies over another that a wider search found at its site.", "r²SCAN, whole hole": 538.92, "r²SCAN, half a hole": 539.23, "LAK, whole hole": 538.87}, {"r²SCAN, whole hole": 538.26, "r²SCAN, half a hole": 538.53, "LAK, whole hole": 538.25}, {"note": "Its form leaves a lasting rearrangement of the film.", "LAK, whole hole": 538.57}, {"member": "cell 6, site 161, O 97 (InGa2Zn)", "r²SCAN, whole hole": 538.91, "r²SCAN, half a hole": 539.2, "LAK, whole hole": 538.88}, {"member": "cell 6, site 166, O 108 (Ga2Zn2)", "note": "Its form lies over another that a wider search found at its site.", "r²SCAN, whole hole": 538.81, "r²SCAN, half a hole": 539.07, "LAK, whole hole": 538.75}, {"r²SCAN, whole hole": 538.81, "LAK, whole hole": 538.78}, {"member": "cell 6, site 92, O 114 (InGaZn2)", "note": "Its form leaves a lasting rearrangement of the film. Its form lies over another that a wider search found at its site.", "r²SCAN, whole hole": 538.11, "LAK, whole hole": 538.05}, {"member": "cell 6, site 92, from a later search, O 109 (InGaZn2)", "note": "Its form lies over another that a wider search found at its site.", "r²SCAN, whole hole": 538.35, "LAK, whole hole": 538.27}, {"member": "cell 6, site 92, from a still later search, O 118 (In2Ga)", "r²SCAN, whole hole": 538.56, "r²SCAN, half a hole": 538.83, "LAK, whole hole": 538.53}, {"member": "cell 7, site 105, O 149 (In2GaZn)", "r²SCAN, whole hole": 538.57, "r²SCAN, half a hole": 538.73, "LAK, whole hole": 538.54}, {"member": "cell 7, site 114, O 117 (InGaZn2)", "r²SCAN, whole hole": 538.06, "r²SCAN, half a hole": 538.24, "LAK, whole hole": 538.0}, {"member": "cell 7, site 117, O 154 (GaZn2)", "note": "Its form leaves a lasting rearrangement of the film.", "r²SCAN, whole hole": 538.74, "r²SCAN, half a hole": 539.09, "LAK, whole hole": 538.67}, {"member": "cell 7, site 124, O 149 (InGaZn2)", "r²SCAN, whole hole": 538.37}, {"note": "Its form lies over another that a wider search found at its site.", "r²SCAN, whole hole": 538.29, "r²SCAN, half a hole": 538.51, "LAK, whole hole": 538.27}, {"member": "cell 7, site 140, O 139 (In2Zn)", "r²SCAN, whole hole": 538.25, "r²SCAN, half a hole": 538.42, "LAK, whole hole": 538.16}, {"note": "Its form leaves a lasting rearrangement of the film."}, {"member": "cell 7, site 153, O 148 (InZn2)", "r²SCAN, whole hole": 538.75, "r²SCAN, half a hole": 538.92, "LAK, whole hole": 538.66}, {"member": "cell 8, site 111, O 79 (In3)", "note": "Its form leaves a lasting rearrangement of the film."}, {"note": "Its form leaves a lasting rearrangement of the film.", "r²SCAN, whole hole": 538.6, "LAK, whole hole": 538.6}, {"member": "cell 8, site 121, O 75 (In2Zn2)", "note": "Its form lies over another that a wider search found at its site.", "r²SCAN, whole hole": 538.51, "r²SCAN, half a hole": 538.64, "LAK, whole hole": 538.43}, {"note": "Its form leaves a lasting rearrangement of the film."}, {"member": "cell 8, site 155, O 160 (In3Ga)", "r²SCAN, whole hole": 538.13, "LAK, whole hole": 538.12}, {"note": "Its form leaves a lasting rearrangement of the film.", "r²SCAN, whole hole": 538.52, "r²SCAN, half a hole": 538.85, "LAK, whole hole": 538.47}, {"member": "cell 8, site 93, O 94 (InGaZn2)", "note": "Its form lies over another that a wider search found at its site.", "r²SCAN, whole hole": 538.35, "r²SCAN, half a hole": 538.58}]}, {"quantity": "the change from the perfect film in the edge of the most changed O within 4 Å at charge +2, in eV", "methods_and_checks": ["Plane-wave PAW DFT in VASP 6.6.1, with the potentials In_d, Ga_d_GW, Zn, O and H, at 450 eV, in a periodic amorphous cell of about 72 metal atoms, made self-consistent at the one k-point (¼, ¼, ¼). Each run begins with a rough one in PBEsol, which in a charged cell gives a BRMIX warning, as it starts from neutral atoms. Every run is a single point at a structure that r²SCAN relaxed in our DFT code, in a cell that a learned potential had quenched. A defect's structure is a minimum from a search about one site. It needn't be the lowest there, nor its charge the stable one. Its O are matched to the perfect film's by the least movement, which also names any vacant site, and a distance from the defect is from the nearest of that site and its H. The O K edge is the absorption of X-rays by one O's 1s electron, in the dipole approximation, as the mean of three polarisations. The cell is made self-consistent, without spin, with a whole 1s electron or half of one taken from that O and from the cell, in the meta-GGA r²SCAN or LAK. With that density held, the empty levels are found at four special k-points. A line's energy is its level, plus the cost in total energy of the whole hole in the same functional, plus one constant for each method, which puts crystalline ZnO's highest peak at 537.6 eV, the median of seven published spectra, which span 1.1 eV. Lines are Gaussians, 1 eV wide at half height, and there are no vibrations or excitations of a second electron. Everything is for 528 to 548 eV. The edge is where the cross-section first reaches 0.25 Mb, the mean energy is weighted by it, and a peak is a maximum that stands out by 3% of the highest. An initial-state shift is the depth of r²SCAN's 1s level with no hole, less the mean in the perfect cell. For that, the levels of the half of the atoms that lie furthest from the defect are aligned with the perfect cell's. The O is the hydroxyl's, or at a vacancy the one within 4 Å whose level the vacancy changes most, up or down. It's compared with the O at the same site of the perfect film. A film's spectrum would be the mean over all its O. The initial-state shifts aren't corrected for the charged defect's periodic images or background. In, Ga and Zn count as bonded to O within 2.65, 2.35 and 2.5 Å, and to H within 2.45, 2.2 and 2.25, and H to O within 1.3. At three sites in r²SCAN with a whole hole, a 3×3×3 mesh in place of the four k-points changed the cross-section by 1% on average, and moved the edge and peaks by at most 0.1 eV, though a faint peak can come or go. No larger cell was tried, and no second code has repeated a spectrum. Six measured peaks of crystalline β-Ga₂O₃, In₂O₃ and Mg(OH)₂ were compared with our nearest ones. On the scale that we had fixed beforehand, from the highest peaks of ZnO and MgO, r²SCAN's with a whole hole were 1.0 eV off on average, or 30% of the peaks' spacing, which misses our bar of 15%. That matched different peaks of MgO, so after seeing the spectra we set the scale here on ZnO alone. On it the miss is 0.5 eV (15%) with a whole hole in either functional, which is no fresh test. Half a hole does as well on the oxides, but gives no separate first peak in the hydroxide. The heights weren't checked, and we found no measured spectrum of a film like these or of a defect."], "members": [{"r²SCAN, whole hole": -0.93, "r²SCAN, half a hole": -1.15, "LAK, whole hole": -0.82}, {"note": "Its form lies over another that a wider search found at its site.", "r²SCAN, whole hole": 0.31, "LAK, whole hole": 0.25}, {"r²SCAN, whole hole": -0.9, "r²SCAN, half a hole": -0.75, "LAK, whole hole": -0.82}, {"note": "Its form leaves a lasting rearrangement of the film."}, {"r²SCAN, whole hole": -0.1, "r²SCAN, half a hole": -0.35, "LAK, whole hole": -0.01}, {"member": "cell 1, site 81, O 135 (InGaZn)", "r²SCAN, whole hole": 0.05, "r²SCAN, half a hole": 0.06, "LAK, whole hole": 0.03}, {"r²SCAN, whole hole": -0.39, "r²SCAN, half a hole": -0.61, "LAK, whole hole": -0.37}, {"r²SCAN, half a hole": 0.09, "LAK, whole hole": 0.03}, {"member": "cell 1, site 98, O 110 (InGaZn2)", "note": "Its form leaves a lasting rearrangement of the film.", "r²SCAN, whole hole": 0.05, "LAK, whole hole": -0.05}, {"r²SCAN, whole hole": -0.21, "r²SCAN, half a hole": -0.25, "LAK, whole hole": -0.22}, {"LAK, whole hole": 0.44}, {"note": "Its form lies over another that a wider search found at its site.", "r²SCAN, half a hole": -0.74, "LAK, whole hole": -0.73}, {"member": "cell 2, site 136, O 92 (Ga2Zn2)", "note": "Its form leaves a lasting rearrangement of the film.", "r²SCAN, whole hole": 0.16, "LAK, whole hole": 0.08}, {"member": "cell 2, site 148, O 112 (In2GaZn)", "r²SCAN, whole hole": 0.04, "r²SCAN, half a hole": 0.05, "LAK, whole hole": -0.01}, {"r²SCAN, whole hole": 0.02, "r²SCAN, half a hole": 0.0, "LAK, whole hole": -0.03}, {"note": "Its form leaves a lasting rearrangement of the film."}, {"r²SCAN, whole hole": 0.07, "r²SCAN, half a hole": 0.03, "LAK, whole hole": 0.08}, {"member": "cell 3, site 109, O 81 (InZn2)", "r²SCAN, whole hole": 0.03, "r²SCAN, half a hole": -0.03, "LAK, whole hole": -0.03}, {"member": "cell 3, site 110, O 166 (In2GaZn)", "note": "Its form leaves a lasting rearrangement of the film.", "r²SCAN, whole hole": 0.18, "r²SCAN, half a hole": 0.14, "LAK, whole hole": 0.1}, {"member": "cell 3, site 113, O 107 (Ga2Zn)", "note": "Its form leaves a lasting rearrangement of the film.", "r²SCAN, whole hole": -0.42, "r²SCAN, half a hole": -0.22, "LAK, whole hole": -0.47}, {"note": "Its form leaves a lasting rearrangement of the film."}, {"r²SCAN, half a hole": -0.06, "LAK, whole hole": -0.16}, {"note": "Its form leaves a lasting rearrangement of the film.", "r²SCAN, whole hole": -0.49, "r²SCAN, half a hole": -0.88}, {"member": "cell 3, site 72, O 80 (InZn2)", "r²SCAN, whole hole": -0.08, "r²SCAN, half a hole": -0.07, "LAK, whole hole": -0.21}, {"member": "cell 3, site 99, O 138 (InGaZn2)", "note": "Its form lies over another that a wider search found at its site.", "r²SCAN, whole hole": -0.16, "LAK, whole hole": -0.18}, {"member": "cell 3, site 99, from a later search, O 99 (InGaZn)", "note": "Its form lies over another that a wider search found at its site.", "r²SCAN, whole hole": 0.89, "r²SCAN, half a hole": 1.11, "LAK, whole hole": 0.89}, {"member": "cell 3, site 99, from a still later search, O 138 (InGaZn2)", "r²SCAN, half a hole": -0.22}, {"LAK, whole hole": 0.4}, {"member": "cell 4, site 106, O 72 (InGaZn2)", "r²SCAN, half a hole": 0.22, "LAK, whole hole": 0.08}, {"note": "Its form lies over another that a wider search found at its site.", "r²SCAN, half a hole": -0.22, "LAK, whole hole": -0.18}, {"r²SCAN, whole hole": -0.09}, {"r²SCAN, whole hole": 0.41, "r²SCAN, half a hole": 0.46, "LAK, whole hole": 0.44}, {"member": "cell 4, site 136, O 137 (In3Ga)", "note": "Its form leaves a lasting rearrangement of the film.", "r²SCAN, whole hole": -0.24, "r²SCAN, half a hole": -0.21}, {"r²SCAN, whole hole": 0.14, "r²SCAN, half a hole": 0.16}, {"member": "cell 4, site 73, O 163 (In2Ga)", "r²SCAN, half a hole": -0.5, "LAK, whole hole": -0.41}, {"member": "cell 4, site 92, O 92 (In3Zn)", "r²SCAN, half a hole": -0.31, "LAK, whole hole": -0.22}, {"note": "Its form leaves a lasting rearrangement of the film.", "r²SCAN, half a hole": -0.18, "LAK, whole hole": -0.18}, {"member": "cell 5, site 152, O 86 (InGaZn)", "r²SCAN, whole hole": -0.4, "r²SCAN, half a hole": -0.58, "LAK, whole hole": -0.41}, {"r²SCAN, whole hole": 0.08, "r²SCAN, half a hole": 0.05, "LAK, whole hole": 0.03}, {"member": "cell 5, site 74, O 141 (In2GaZn)", "r²SCAN, whole hole": 0.2, "r²SCAN, half a hole": 0.08}, {"member": "cell 5, site 80, O 111 (In3Ga)", "r²SCAN, whole hole": -0.01, "r²SCAN, half a hole": -0.08, "LAK, whole hole": -0.03}, {"member": "cell 5, site 89, O 85 (InGaZn2)", "note": "Its form leaves a lasting rearrangement of the film.", "r²SCAN, whole hole": 0.01, "r²SCAN, half a hole": -0.03, "LAK, whole hole": -0.04}, {"member": "cell 5, site 92, O 76 (InGa2)", "r²SCAN, whole hole": 0.16, "r²SCAN, half a hole": 0.1, "LAK, whole hole": 0.16}, {"member": "cell 5, site 96, O 133 (Ga2Zn)", "r²SCAN, whole hole": -0.07, "r²SCAN, half a hole": 0.04, "LAK, whole hole": -0.08}, {"r²SCAN, whole hole": -0.16, "LAK, whole hole": -0.2}, {"r²SCAN, half a hole": 0.05}, {"note": "Its form lies over another that a wider search found at its site.", "r²SCAN, whole hole": -0.18, "r²SCAN, half a hole": -0.41}, {"r²SCAN, whole hole": -0.08, "r²SCAN, half a hole": -0.14}, {"note": "Its form leaves a lasting rearrangement of the film.", "r²SCAN, whole hole": -0.21, "r²SCAN, half a hole": -0.47, "LAK, whole hole": -0.18}, {"member": "cell 6, site 161, O 97 (InGa2Zn)", "r²SCAN, whole hole": -0.26, "r²SCAN, half a hole": -0.22, "LAK, whole hole": -0.33}, {"member": "cell 6, site 166, O 108 (Ga2Zn2)", "note": "Its form lies over another that a wider search found at its site.", "r²SCAN, whole hole": -0.73, "r²SCAN, half a hole": -0.71, "LAK, whole hole": -0.85}, {"r²SCAN, whole hole": -0.03, "LAK, whole hole": -0.03}, {"member": "cell 6, site 92, O 114 (InGaZn2)", "note": "Its form leaves a lasting rearrangement of the film. Its form lies over another that a wider search found at its site.", "r²SCAN, whole hole": 0.31, "r²SCAN, half a hole": 0.31, "LAK, whole hole": 0.3}, {"member": "cell 6, site 92, from a later search, O 109 (InGaZn2)", "note": "Its form lies over another that a wider search found at its site.", "r²SCAN, half a hole": -0.3, "LAK, whole hole": -0.39}, {"member": "cell 6, site 92, from a still later search, O 118 (In2Ga)", "r²SCAN, half a hole": -0.71, "LAK, whole hole": -0.92}, {"member": "cell 7, site 105, O 149 (In2GaZn)", "r²SCAN, whole hole": 0.69, "r²SCAN, half a hole": 0.68, "LAK, whole hole": 0.66}, {"member": "cell 7, site 114, O 117 (InGaZn2)", "r²SCAN, half a hole": 0.03}, {"member": "cell 7, site 117, O 154 (GaZn2)", "note": "Its form leaves a lasting rearrangement of the film.", "r²SCAN, whole hole": -0.2, "r²SCAN, half a hole": 0.09, "LAK, whole hole": -0.3}, {"member": "cell 7, site 124, O 149 (InGaZn2)", "r²SCAN, whole hole": 0.3, "r²SCAN, half a hole": 0.25, "LAK, whole hole": 0.26}, {"note": "Its form lies over another that a wider search found at its site.", "r²SCAN, whole hole": -0.1}, {"member": "cell 7, site 140, O 139 (In2Zn)", "r²SCAN, whole hole": 0.1, "LAK, whole hole": 0.01}, {"note": "Its form leaves a lasting rearrangement of the film.", "r²SCAN, whole hole": -0.26, "r²SCAN, half a hole": -0.46, "LAK, whole hole": -0.25}, {"member": "cell 7, site 153, O 148 (InZn2)", "r²SCAN, whole hole": -0.06, "r²SCAN, half a hole": -0.03}, {"r²SCAN, whole hole": 0.25, "r²SCAN, half a hole": 0.24, "LAK, whole hole": 0.26}, {"member": "cell 8, site 111, O 79 (In3)", "note": "Its form leaves a lasting rearrangement of the film.", "r²SCAN, whole hole": -0.21, "r²SCAN, half a hole": -0.37}, {"note": "Its form leaves a lasting rearrangement of the film.", "r²SCAN, whole hole": -0.34, "r²SCAN, half a hole": -0.39, "LAK, whole hole": -0.3}, {"member": "cell 8, site 121, O 75 (In2Zn2)", "note": "Its form lies over another that a wider search found at its site.", "LAK, whole hole": 0.18}, {"note": "Its form leaves a lasting rearrangement of the film."}, {"member": "cell 8, site 155, O 160 (In3Ga)", "r²SCAN, whole hole": -0.43, "r²SCAN, half a hole": -0.65, "LAK, whole hole": -0.47}, {"note": "Its form leaves a lasting rearrangement of the film.", "r²SCAN, whole hole": 1.02, "r²SCAN, half a hole": 0.95, "LAK, whole hole": 1.01}, {"member": "cell 8, site 93, O 94 (InGaZn2)", "note": "Its form lies over another that a wider search found at its site.", "r²SCAN, whole hole": -0.24, "r²SCAN, half a hole": -0.35, "LAK, whole hole": -0.24}]}, {"quantity": "the change from the perfect film in the mean energy of the most changed O within 4 Å at charge +2, in eV", "methods_and_checks": ["Plane-wave PAW DFT in VASP 6.6.1, with the potentials In_d, Ga_d_GW, Zn, O and H, at 450 eV, in a periodic amorphous cell of about 72 metal atoms, made self-consistent at the one k-point (¼, ¼, ¼). Each run begins with a rough one in PBEsol, which in a charged cell gives a BRMIX warning, as it starts from neutral atoms. Every run is a single point at a structure that r²SCAN relaxed in our DFT code, in a cell that a learned potential had quenched. A defect's structure is a minimum from a search about one site. It needn't be the lowest there, nor its charge the stable one. Its O are matched to the perfect film's by the least movement, which also names any vacant site, and a distance from the defect is from the nearest of that site and its H. The O K edge is the absorption of X-rays by one O's 1s electron, in the dipole approximation, as the mean of three polarisations. The cell is made self-consistent, without spin, with a whole 1s electron or half of one taken from that O and from the cell, in the meta-GGA r²SCAN or LAK. With that density held, the empty levels are found at four special k-points. A line's energy is its level, plus the cost in total energy of the whole hole in the same functional, plus one constant for each method, which puts crystalline ZnO's highest peak at 537.6 eV, the median of seven published spectra, which span 1.1 eV. Lines are Gaussians, 1 eV wide at half height, and there are no vibrations or excitations of a second electron. Everything is for 528 to 548 eV. The edge is where the cross-section first reaches 0.25 Mb, the mean energy is weighted by it, and a peak is a maximum that stands out by 3% of the highest. An initial-state shift is the depth of r²SCAN's 1s level with no hole, less the mean in the perfect cell. For that, the levels of the half of the atoms that lie furthest from the defect are aligned with the perfect cell's. The O is the hydroxyl's, or at a vacancy the one within 4 Å whose level the vacancy changes most, up or down. It's compared with the O at the same site of the perfect film. A film's spectrum would be the mean over all its O. The initial-state shifts aren't corrected for the charged defect's periodic images or background. In, Ga and Zn count as bonded to O within 2.65, 2.35 and 2.5 Å, and to H within 2.45, 2.2 and 2.25, and H to O within 1.3. At three sites in r²SCAN with a whole hole, a 3×3×3 mesh in place of the four k-points changed the cross-section by 1% on average, and moved the edge and peaks by at most 0.1 eV, though a faint peak can come or go. No larger cell was tried, and no second code has repeated a spectrum. Six measured peaks of crystalline β-Ga₂O₃, In₂O₃ and Mg(OH)₂ were compared with our nearest ones. On the scale that we had fixed beforehand, from the highest peaks of ZnO and MgO, r²SCAN's with a whole hole were 1.0 eV off on average, or 30% of the peaks' spacing, which misses our bar of 15%. That matched different peaks of MgO, so after seeing the spectra we set the scale here on ZnO alone. On it the miss is 0.5 eV (15%) with a whole hole in either functional, which is no fresh test. Half a hole does as well on the oxides, but gives no separate first peak in the hydroxide. The heights weren't checked, and we found no measured spectrum of a film like these or of a defect."], "members": [{"r²SCAN, whole hole": -0.58, "r²SCAN, half a hole": -0.8, "LAK, whole hole": -0.62}, {"note": "Its form lies over another that a wider search found at its site.", "r²SCAN, whole hole": -0.03, "r²SCAN, half a hole": -0.14, "LAK, whole hole": -0.03}, {"r²SCAN, whole hole": 0.09, "r²SCAN, half a hole": 0.02, "LAK, whole hole": 0.1}, {"note": "Its form leaves a lasting rearrangement of the film.", "r²SCAN, whole hole": -0.04, "r²SCAN, half a hole": -0.09, "LAK, whole hole": -0.09}, {"r²SCAN, whole hole": -0.4, "LAK, whole hole": -0.41}, {"member": "cell 1, site 81, O 135 (InGaZn)", "LAK, whole hole": -0.24}, {"r²SCAN, whole hole": -0.35, "r²SCAN, half a hole": -0.45}, {"r²SCAN, whole hole": 0.6, "r²SCAN, half a hole": 0.54, "LAK, whole hole": 0.62}, {"member": "cell 1, site 98, O 110 (InGaZn2)", "note": "Its form leaves a lasting rearrangement of the film.", "r²SCAN, whole hole": -0.25, "r²SCAN, half a hole": -0.32, "LAK, whole hole": -0.31}, {"r²SCAN, whole hole": -0.2}, {"r²SCAN, whole hole": -0.06, "r²SCAN, half a hole": 0.05, "LAK, whole hole": -0.08}, {"note": "Its form lies over another that a wider search found at its site.", "r²SCAN, whole hole": -0.37, "r²SCAN, half a hole": -0.52, "LAK, whole hole": -0.37}, {"member": "cell 2, site 136, O 92 (Ga2Zn2)", "note": "Its form leaves a lasting rearrangement of the film.", "r²SCAN, whole hole": -0.04, "r²SCAN, half a hole": -0.05, "LAK, whole hole": 0.04}, {"member": "cell 2, site 148, O 112 (In2GaZn)"}, {"r²SCAN, whole hole": 0.07, "r²SCAN, half a hole": 0.02, "LAK, whole hole": 0.07}, {"note": "Its form leaves a lasting rearrangement of the film.", "r²SCAN, whole hole": 0.26, "r²SCAN, half a hole": 0.2}, {"r²SCAN, whole hole": -0.33, "r²SCAN, half a hole": -0.33, "LAK, whole hole": -0.35}, {"member": "cell 3, site 109, O 81 (InZn2)", "r²SCAN, whole hole": -0.75, "r²SCAN, half a hole": -0.79, "LAK, whole hole": -0.77}, {"member": "cell 3, site 110, O 166 (In2GaZn)", "note": "Its form leaves a lasting rearrangement of the film.", "r²SCAN, whole hole": -0.25, "LAK, whole hole": -0.26}, {"member": "cell 3, site 113, O 107 (Ga2Zn)", "note": "Its form leaves a lasting rearrangement of the film.", "r²SCAN, half a hole": -0.09, "LAK, whole hole": -0.16}, {"note": "Its form leaves a lasting rearrangement of the film."}, {"r²SCAN, whole hole": 0.04, "r²SCAN, half a hole": 0.01, "LAK, whole hole": 0.02}, {"note": "Its form leaves a lasting rearrangement of the film.", "r²SCAN, whole hole": -0.58, "r²SCAN, half a hole": -0.73, "LAK, whole hole": -0.58}, {"member": "cell 3, site 72, O 80 (InZn2)", "r²SCAN, whole hole": 0.06, "r²SCAN, half a hole": 0.02, "LAK, whole hole": 0.03}, {"member": "cell 3, site 99, O 138 (InGaZn2)", "note": "Its form lies over another that a wider search found at its site.", "r²SCAN, half a hole": 0.05, "LAK, whole hole": 0.14}, {"member": "cell 3, site 99, from a later search, O 99 (InGaZn)", "note": "Its form lies over another that a wider search found at its site.", "r²SCAN, whole hole": 0.42, "r²SCAN, half a hole": 0.46, "LAK, whole hole": 0.39}, {"member": "cell 3, site 99, from a still later search, O 138 (InGaZn2)", "r²SCAN, whole hole": 0.04, "r²SCAN, half a hole": -0.05, "LAK, whole hole": 0.02}, {"r²SCAN, whole hole": 0.26, "r²SCAN, half a hole": 0.35, "LAK, whole hole": 0.25}, {"member": "cell 4, site 106, O 72 (InGaZn2)", "r²SCAN, whole hole": 0.0, "r²SCAN, half a hole": 0.01, "LAK, whole hole": -0.01}, {"note": "Its form lies over another that a wider search found at its site.", "r²SCAN, half a hole": -0.2}, {"r²SCAN, whole hole": -0.2, "r²SCAN, half a hole": -0.26, "LAK, whole hole": -0.22}, {"r²SCAN, whole hole": -0.14, "r²SCAN, half a hole": -0.01}, {"member": "cell 4, site 136, O 137 (In3Ga)", "note": "Its form leaves a lasting rearrangement of the film.", "r²SCAN, half a hole": -0.58, "LAK, whole hole": -0.37}, {"r²SCAN, whole hole": 0.1, "r²SCAN, half a hole": -0.01}, {"member": "cell 4, site 73, O 163 (In2Ga)", "r²SCAN, whole hole": -0.05, "r²SCAN, half a hole": -0.08, "LAK, whole hole": -0.06}, {"member": "cell 4, site 92, O 92 (In3Zn)", "r²SCAN, half a hole": -0.43}, {"note": "Its form leaves a lasting rearrangement of the film.", "r²SCAN, half a hole": -0.43}, {"member": "cell 5, site 152, O 86 (InGaZn)", "r²SCAN, whole hole": 0.1, "r²SCAN, half a hole": -0.03, "LAK, whole hole": 0.06}, {"r²SCAN, whole hole": 0.0, "r²SCAN, half a hole": -0.07, "LAK, whole hole": -0.01}, {"member": "cell 5, site 74, O 141 (In2GaZn)", "r²SCAN, whole hole": 0.16, "r²SCAN, half a hole": 0.05, "LAK, whole hole": 0.14}, {"member": "cell 5, site 80, O 111 (In3Ga)", "r²SCAN, half a hole": -0.52}, {"member": "cell 5, site 89, O 85 (InGaZn2)", "note": "Its form leaves a lasting rearrangement of the film.", "r²SCAN, whole hole": -0.03, "r²SCAN, half a hole": -0.07, "LAK, whole hole": -0.05}, {"member": "cell 5, site 92, O 76 (InGa2)", "r²SCAN, whole hole": -0.35, "LAK, whole hole": -0.37}, {"member": "cell 5, site 96, O 133 (Ga2Zn)", "r²SCAN, whole hole": 0.14, "r²SCAN, half a hole": 0.16}, {"r²SCAN, whole hole": -0.4, "r²SCAN, half a hole": -0.49, "LAK, whole hole": -0.42}, {"r²SCAN, whole hole": 0.14, "r²SCAN, half a hole": 0.09, "LAK, whole hole": 0.1}, {"note": "Its form lies over another that a wider search found at its site.", "r²SCAN, half a hole": 0.07, "LAK, whole hole": 0.08}, {"r²SCAN, whole hole": -0.66, "r²SCAN, half a hole": -0.66}, {"note": "Its form leaves a lasting rearrangement of the film.", "r²SCAN, half a hole": 0.0}, {"member": "cell 6, site 161, O 97 (InGa2Zn)", "LAK, whole hole": 0.16}, {"member": "cell 6, site 166, O 108 (Ga2Zn2)", "note": "Its form lies over another that a wider search found at its site.", "r²SCAN, whole hole": -0.3, "r²SCAN, half a hole": -0.43}, {"r²SCAN, whole hole": -0.14, "r²SCAN, half a hole": -0.21, "LAK, whole hole": -0.16}, {"member": "cell 6, site 92, O 114 (InGaZn2)", "note": "Its form leaves a lasting rearrangement of the film. Its form lies over another that a wider search found at its site.", "r²SCAN, whole hole": -0.32, "r²SCAN, half a hole": -0.42, "LAK, whole hole": -0.33}, {"member": "cell 6, site 92, from a later search, O 109 (InGaZn2)", "note": "Its form lies over another that a wider search found at its site.", "r²SCAN, whole hole": -0.08, "r²SCAN, half a hole": -0.18}, {"member": "cell 6, site 92, from a still later search, O 118 (In2Ga)", "r²SCAN, whole hole": -0.09}, {"member": "cell 7, site 105, O 149 (In2GaZn)", "r²SCAN, half a hole": 0.25, "LAK, whole hole": 0.24}, {"member": "cell 7, site 114, O 117 (InGaZn2)", "r²SCAN, whole hole": -0.41, "r²SCAN, half a hole": -0.49, "LAK, whole hole": -0.42}, {"member": "cell 7, site 117, O 154 (GaZn2)", "note": "Its form leaves a lasting rearrangement of the film.", "r²SCAN, whole hole": 0.05, "r²SCAN, half a hole": 0.07, "LAK, whole hole": 0.03}, {"member": "cell 7, site 124, O 149 (InGaZn2)", "r²SCAN, whole hole": 0.02, "r²SCAN, half a hole": -0.04, "LAK, whole hole": 0.0}, {"note": "Its form lies over another that a wider search found at its site.", "r²SCAN, half a hole": 0.1, "LAK, whole hole": 0.18}, {"member": "cell 7, site 140, O 139 (In2Zn)", "r²SCAN, whole hole": -0.05, "r²SCAN, half a hole": -0.06, "LAK, whole hole": -0.08}, {"note": "Its form leaves a lasting rearrangement of the film.", "r²SCAN, whole hole": -0.05, "LAK, whole hole": -0.08}, {"member": "cell 7, site 153, O 148 (InZn2)", "r²SCAN, whole hole": 0.0, "r²SCAN, half a hole": -0.07, "LAK, whole hole": 0.0}, {"r²SCAN, whole hole": -0.56, "r²SCAN, half a hole": -0.77, "LAK, whole hole": -0.58}, {"member": "cell 8, site 111, O 79 (In3)", "note": "Its form leaves a lasting rearrangement of the film.", "r²SCAN, whole hole": 0.24, "LAK, whole hole": 0.22}, {"note": "Its form leaves a lasting rearrangement of the film.", "r²SCAN, whole hole": 0.53, "r²SCAN, half a hole": 0.52}, {"member": "cell 8, site 121, O 75 (In2Zn2)", "note": "Its form lies over another that a wider search found at its site.", "r²SCAN, whole hole": -0.3, "r²SCAN, half a hole": -0.31, "LAK, whole hole": -0.33}, {"note": "Its form leaves a lasting rearrangement of the film.", "r²SCAN, half a hole": -0.09}, {"member": "cell 8, site 155, O 160 (In3Ga)", "r²SCAN, whole hole": -0.51, "r²SCAN, half a hole": -0.64, "LAK, whole hole": -0.54}, {"note": "Its form leaves a lasting rearrangement of the film.", "r²SCAN, whole hole": 0.31, "r²SCAN, half a hole": 0.45, "LAK, whole hole": 0.33}, {"member": "cell 8, site 93, O 94 (InGaZn2)", "note": "Its form lies over another that a wider search found at its site.", "r²SCAN, whole hole": -0.39, "r²SCAN, half a hole": -0.51, "LAK, whole hole": -0.4}]}, {"quantity": "the edge of the most changed O within 4 Å at charge 0, in eV", "methods_and_checks": ["Plane-wave PAW DFT in VASP 6.6.1, with the potentials In_d, Ga_d_GW, Zn, O and H, at 450 eV, in a periodic amorphous cell of about 72 metal atoms, made self-consistent at the one k-point (¼, ¼, ¼). Each run begins with a rough one in PBEsol, which in a charged cell gives a BRMIX warning, as it starts from neutral atoms. Every run is a single point at a structure that r²SCAN relaxed in our DFT code, in a cell that a learned potential had quenched. A defect's structure is a minimum from a search about one site. It needn't be the lowest there, nor its charge the stable one. Its O are matched to the perfect film's by the least movement, which also names any vacant site, and a distance from the defect is from the nearest of that site and its H. The O K edge is the absorption of X-rays by one O's 1s electron, in the dipole approximation, as the mean of three polarisations. The cell is made self-consistent, without spin, with a whole 1s electron or half of one taken from that O and from the cell, in the meta-GGA r²SCAN or LAK. With that density held, the empty levels are found at four special k-points. A line's energy is its level, plus the cost in total energy of the whole hole in the same functional, plus one constant for each method, which puts crystalline ZnO's highest peak at 537.6 eV, the median of seven published spectra, which span 1.1 eV. Lines are Gaussians, 1 eV wide at half height, and there are no vibrations or excitations of a second electron. Everything is for 528 to 548 eV. The edge is where the cross-section first reaches 0.25 Mb, the mean energy is weighted by it, and a peak is a maximum that stands out by 3% of the highest. An initial-state shift is the depth of r²SCAN's 1s level with no hole, less the mean in the perfect cell. For that, the levels of the half of the atoms that lie furthest from the defect are aligned with the perfect cell's. The O is the hydroxyl's, or at a vacancy the one within 4 Å whose level the vacancy changes most, up or down. It's compared with the O at the same site of the perfect film. A film's spectrum would be the mean over all its O. In, Ga and Zn count as bonded to O within 2.65, 2.35 and 2.5 Å, and to H within 2.45, 2.2 and 2.25, and H to O within 1.3. At three sites in r²SCAN with a whole hole, a 3×3×3 mesh in place of the four k-points changed the cross-section by 1% on average, and moved the edge and peaks by at most 0.1 eV, though a faint peak can come or go. No larger cell was tried, and no second code has repeated a spectrum. Six measured peaks of crystalline β-Ga₂O₃, In₂O₃ and Mg(OH)₂ were compared with our nearest ones. On the scale that we had fixed beforehand, from the highest peaks of ZnO and MgO, r²SCAN's with a whole hole were 1.0 eV off on average, or 30% of the peaks' spacing, which misses our bar of 15%. That matched different peaks of MgO, so after seeing the spectra we set the scale here on ZnO alone. On it the miss is 0.5 eV (15%) with a whole hole in either functional, which is no fresh test. Half a hole does as well on the oxides, but gives no separate first peak in the hydroxide. The heights weren't checked, and we found no measured spectrum of a film like these or of a defect."], "members": [{"r²SCAN, half a hole": 531.02}, {"r²SCAN, whole hole": 532.11, "r²SCAN, half a hole": 531.94, "LAK, whole hole": 532.04}, {"r²SCAN, whole hole": 532.12, "r²SCAN, half a hole": 532.14, "LAK, whole hole": 532.02}, {"member": "cell 1, site 81, O 135 (In2GaZn)", "r²SCAN, whole hole": 531.33, "r²SCAN, half a hole": 531.14, "LAK, whole hole": 531.19}, {"member": "cell 1, site 94, O 139 (In3Zn)", "r²SCAN, whole hole": 530.65, "r²SCAN, half a hole": 530.28, "LAK, whole hole": 530.59}, {"member": "cell 2, site 134, O 106 (InGaZn2)", "r²SCAN, whole hole": 531.94, "r²SCAN, half a hole": 531.7, "LAK, whole hole": 531.8}, {"member": "cell 2, site 136, O 138 (InGaZn)", "note": "Its form is shallow in r²SCAN, and may ionise in a larger cell. Its form leaves a lasting rearrangement of the film.", "r²SCAN, whole hole": 532.03, "LAK, whole hole": 531.87}, {"member": "cell 2, site 148, O 112 (In2GaZn)", "r²SCAN, whole hole": 532.13, "LAK, whole hole": 532.09}, {"member": "cell 2, site 83, O 110 (GaZn2)", "r²SCAN, whole hole": 531.75, "r²SCAN, half a hole": 531.74}, {"member": "cell 3, site 109, O 81 (InZn3)", "note": "Its form is shallow in r²SCAN, and may ionise in a larger cell.", "r²SCAN, whole hole": 531.63, "r²SCAN, half a hole": 531.38}, {"member": "cell 3, site 110, O 142 (In3Ga)", "r²SCAN, whole hole": 531.23, "r²SCAN, half a hole": 530.94, "LAK, whole hole": 531.18}, {"member": "cell 3, site 113, O 107 (Ga2Zn)", "note": "Its form leaves a lasting rearrangement of the film.", "r²SCAN, whole hole": 532.75, "r²SCAN, half a hole": 532.81, "LAK, whole hole": 532.68}, {"note": "Its form leaves a lasting rearrangement of the film.", "r²SCAN, whole hole": 531.62}, {"r²SCAN, whole hole": 532.48, "r²SCAN, half a hole": 532.36, "LAK, whole hole": 532.41}, {"member": "cell 3, site 72, O 94 (InGa2)"}, {"member": "cell 3, site 99, O 85 (InGaZn)"}, {"r²SCAN, whole hole": 532.69, "r²SCAN, half a hole": 532.64, "LAK, whole hole": 532.59}, {"member": "cell 4, site 106, O 112 (InGa3)", "r²SCAN, whole hole": 532.57, "r²SCAN, half a hole": 532.55, "LAK, whole hole": 532.54}, {"member": "cell 4, site 136, O 137 (In3Ga)", "note": "Its form is shallow in r²SCAN, and may ionise in a larger cell.", "r²SCAN, whole hole": 531.46, "r²SCAN, half a hole": 531.15}, {"note": "Its form leaves a lasting rearrangement of the film."}, {"member": "cell 4, site 73, O 163 (In2Ga)", "r²SCAN, whole hole": 530.9, "r²SCAN, half a hole": 530.73, "LAK, whole hole": 530.86}, {"r²SCAN, whole hole": 531.72}, {"r²SCAN, whole hole": 531.24, "r²SCAN, half a hole": 531.06, "LAK, whole hole": 531.19}, {"member": "cell 5, site 152, O 166 (InGaZn2)", "note": "Its form is shallow in r²SCAN, and may ionise in a larger cell.", "r²SCAN, whole hole": 532.52, "r²SCAN, half a hole": 532.45, "LAK, whole hole": 532.45}, {"r²SCAN, half a hole": 531.19, "LAK, whole hole": 531.44}, {"member": "cell 5, site 74, O 106 (GaZn2)", "r²SCAN, whole hole": 532.06}, {"member": "cell 5, site 80, O 112 (GaZn3)", "r²SCAN, whole hole": 532.27, "r²SCAN, half a hole": 532.19, "LAK, whole hole": 532.17}, {"member": "cell 5, site 89, O 137 (In2Zn)", "note": "Its form leaves a lasting rearrangement of the film.", "r²SCAN, whole hole": 530.93, "r²SCAN, half a hole": 530.92, "LAK, whole hole": 530.72}, {"r²SCAN, whole hole": 531.9, "r²SCAN, half a hole": 531.77, "LAK, whole hole": 531.88}, {"r²SCAN, half a hole": 531.11, "LAK, whole hole": 531.15}, {"r²SCAN, whole hole": 531.33, "r²SCAN, half a hole": 531.05}, {"r²SCAN, whole hole": 531.41, "r²SCAN, half a hole": 531.18, "LAK, whole hole": 531.33}, {"r²SCAN, whole hole": 532.3, "r²SCAN, half a hole": 532.25}, {"member": "cell 6, site 149, O 152 (In3Ga)", "r²SCAN, whole hole": 531.89, "LAK, whole hole": 531.87}, {"member": "cell 6, site 161, O 95 (In2Ga)", "note": "Its form is shallow in r²SCAN, and may ionise in a larger cell.", "r²SCAN, half a hole": 531.2}, {"member": "cell 6, site 166, O 114 (GaZn2)", "r²SCAN, half a hole": 531.67, "LAK, whole hole": 531.77}, {"member": "cell 6, site 73, O 163 (InGaZn2)", "note": "Its form is shallow in r²SCAN, and may ionise in a larger cell.", "r²SCAN, whole hole": 531.58}, {"member": "cell 6, site 92, O 166 (In2GaZn)", "r²SCAN, whole hole": 531.93}, {"member": "cell 7, site 105, O 149 (InGaZn2)", "r²SCAN, half a hole": 531.72, "LAK, whole hole": 531.86}, {"member": "cell 7, site 114, O 113 (In2GaZn)", "r²SCAN, whole hole": 532.13, "r²SCAN, half a hole": 532.08}, {"member": "cell 7, site 117, O 82 (GaZn2)", "r²SCAN, whole hole": 531.86, "r²SCAN, half a hole": 531.85}, {"member": "cell 7, site 124, O 110 (GaZn2)"}, {"r²SCAN, whole hole": 532.35, "r²SCAN, half a hole": 532.27, "LAK, whole hole": 532.3}, {"r²SCAN, whole hole": 531.57, "LAK, whole hole": 531.58}, {"r²SCAN, whole hole": 531.23, "r²SCAN, half a hole": 530.94, "LAK, whole hole": 531.15}, {"member": "cell 7, site 153, O 148 (InZn2)", "LAK, whole hole": 531.67}, {"r²SCAN, whole hole": 532.41, "r²SCAN, half a hole": 532.32, "LAK, whole hole": 532.31}, {"member": "cell 8, site 111, O 115 (InZn3)", "note": "Its form leaves a lasting rearrangement of the film.", "LAK, whole hole": 531.38}, {"member": "cell 8, site 114, O 78 (In2GaZn)", "r²SCAN, whole hole": 531.98, "LAK, whole hole": 531.86}, {"member": "cell 8, site 121, O 75 (In2Zn2)", "r²SCAN, whole hole": 531.63, "r²SCAN, half a hole": 531.44, "LAK, whole hole": 531.55}, {"note": "Its form leaves a lasting rearrangement of the film.", "r²SCAN, whole hole": 532.07, "r²SCAN, half a hole": 531.87, "LAK, whole hole": 531.98}, {"member": "cell 8, site 155, O 112 (InGaZn)", "r²SCAN, half a hole": 531.33}, {"r²SCAN, half a hole": 531.16}, {"member": "cell 8, site 93, O 72 (In2Ga)", "r²SCAN, whole hole": 532.23, "r²SCAN, half a hole": 532.22, "LAK, whole hole": 532.21}]}, {"quantity": "the mean energy of the most changed O within 4 Å at charge 0, in eV", "methods_and_checks": ["Plane-wave PAW DFT in VASP 6.6.1, with the potentials In_d, Ga_d_GW, Zn, O and H, at 450 eV, in a periodic amorphous cell of about 72 metal atoms, made self-consistent at the one k-point (¼, ¼, ¼). Each run begins with a rough one in PBEsol, which in a charged cell gives a BRMIX warning, as it starts from neutral atoms. Every run is a single point at a structure that r²SCAN relaxed in our DFT code, in a cell that a learned potential had quenched. A defect's structure is a minimum from a search about one site. It needn't be the lowest there, nor its charge the stable one. Its O are matched to the perfect film's by the least movement, which also names any vacant site, and a distance from the defect is from the nearest of that site and its H. The O K edge is the absorption of X-rays by one O's 1s electron, in the dipole approximation, as the mean of three polarisations. The cell is made self-consistent, without spin, with a whole 1s electron or half of one taken from that O and from the cell, in the meta-GGA r²SCAN or LAK. With that density held, the empty levels are found at four special k-points. A line's energy is its level, plus the cost in total energy of the whole hole in the same functional, plus one constant for each method, which puts crystalline ZnO's highest peak at 537.6 eV, the median of seven published spectra, which span 1.1 eV. Lines are Gaussians, 1 eV wide at half height, and there are no vibrations or excitations of a second electron. Everything is for 528 to 548 eV. The edge is where the cross-section first reaches 0.25 Mb, the mean energy is weighted by it, and a peak is a maximum that stands out by 3% of the highest. An initial-state shift is the depth of r²SCAN's 1s level with no hole, less the mean in the perfect cell. For that, the levels of the half of the atoms that lie furthest from the defect are aligned with the perfect cell's. The O is the hydroxyl's, or at a vacancy the one within 4 Å whose level the vacancy changes most, up or down. It's compared with the O at the same site of the perfect film. A film's spectrum would be the mean over all its O. In, Ga and Zn count as bonded to O within 2.65, 2.35 and 2.5 Å, and to H within 2.45, 2.2 and 2.25, and H to O within 1.3. At three sites in r²SCAN with a whole hole, a 3×3×3 mesh in place of the four k-points changed the cross-section by 1% on average, and moved the edge and peaks by at most 0.1 eV, though a faint peak can come or go. No larger cell was tried, and no second code has repeated a spectrum. Six measured peaks of crystalline β-Ga₂O₃, In₂O₃ and Mg(OH)₂ were compared with our nearest ones. On the scale that we had fixed beforehand, from the highest peaks of ZnO and MgO, r²SCAN's with a whole hole were 1.0 eV off on average, or 30% of the peaks' spacing, which misses our bar of 15%. That matched different peaks of MgO, so after seeing the spectra we set the scale here on ZnO alone. On it the miss is 0.5 eV (15%) with a whole hole in either functional, which is no fresh test. Half a hole does as well on the oxides, but gives no separate first peak in the hydroxide. The heights weren't checked, and we found no measured spectrum of a film like these or of a defect."], "members": [{"r²SCAN, whole hole": 538.74, "r²SCAN, half a hole": 538.89}, {"r²SCAN, whole hole": 538.37, "r²SCAN, half a hole": 538.52, "LAK, whole hole": 538.32}, {"LAK, whole hole": 538.66}, {"member": "cell 1, site 81, O 135 (In2GaZn)", "r²SCAN, whole hole": 538.43, "r²SCAN, half a hole": 538.48, "LAK, whole hole": 538.38}, {"member": "cell 1, site 94, O 139 (In3Zn)", "r²SCAN, whole hole": 537.88, "r²SCAN, half a hole": 537.85, "LAK, whole hole": 537.88}, {"r²SCAN, whole hole": 538.82, "r²SCAN, half a hole": 538.9, "LAK, whole hole": 538.82}, {"r²SCAN, whole hole": 538.75, "r²SCAN, half a hole": 538.9, "LAK, whole hole": 538.7}, {"r²SCAN, whole hole": 538.55, "LAK, whole hole": 538.53}, {"r²SCAN, whole hole": 538.16, "LAK, whole hole": 538.07}, {"member": "cell 2, site 134, O 106 (InGaZn2)", "r²SCAN, half a hole": 538.7, "LAK, whole hole": 538.41}, {"member": "cell 2, site 136, O 138 (InGaZn)", "note": "Its form is shallow in r²SCAN, and may ionise in a larger cell. Its form leaves a lasting rearrangement of the film.", "r²SCAN, whole hole": 538.69, "r²SCAN, half a hole": 538.98}, {"member": "cell 2, site 148, O 112 (In2GaZn)", "r²SCAN, whole hole": 538.61}, {"r²SCAN, whole hole": 538.32, "LAK, whole hole": 538.28}, {"member": "cell 2, site 83, O 110 (GaZn2)", "r²SCAN, whole hole": 538.81, "r²SCAN, half a hole": 539.13, "LAK, whole hole": 538.74}, {"r²SCAN, whole hole": 538.73, "r²SCAN, half a hole": 539.2, "LAK, whole hole": 538.67}, {"member": "cell 3, site 109, O 81 (InZn3)", "note": "Its form is shallow in r²SCAN, and may ionise in a larger cell.", "r²SCAN, half a hole": 538.32, "LAK, whole hole": 538.14}, {"member": "cell 3, site 110, O 142 (In3Ga)", "r²SCAN, whole hole": 538.14, "r²SCAN, half a hole": 538.29, "LAK, whole hole": 538.1}, {"member": "cell 3, site 113, O 107 (Ga2Zn)", "note": "Its form leaves a lasting rearrangement of the film.", "r²SCAN, whole hole": 538.7, "r²SCAN, half a hole": 539.16}, {"r²SCAN, whole hole": 538.43, "LAK, whole hole": 538.4}, {"note": "Its form leaves a lasting rearrangement of the film.", "r²SCAN, whole hole": 538.29, "r²SCAN, half a hole": 538.45, "LAK, whole hole": 538.25}, {"r²SCAN, whole hole": 538.74, "r²SCAN, half a hole": 539.01, "LAK, whole hole": 538.73}, {"member": "cell 3, site 72, O 94 (InGa2)", "r²SCAN, half a hole": 538.84, "LAK, whole hole": 538.69}, {"member": "cell 3, site 99, O 85 (InGaZn)", "r²SCAN, whole hole": 538.38, "LAK, whole hole": 538.33}, {"r²SCAN, whole hole": 538.82, "r²SCAN, half a hole": 539.11, "LAK, whole hole": 538.78}, {"member": "cell 4, site 106, O 112 (InGa3)", "r²SCAN, whole hole": 538.84, "r²SCAN, half a hole": 539.17, "LAK, whole hole": 538.84}, {"r²SCAN, whole hole": 538.58, "r²SCAN, half a hole": 538.69, "LAK, whole hole": 538.54}, {"r²SCAN, half a hole": 539.04, "LAK, whole hole": 538.67}, {"member": "cell 4, site 136, O 137 (In3Ga)", "note": "Its form is shallow in r²SCAN, and may ionise in a larger cell.", "r²SCAN, whole hole": 538.51, "r²SCAN, half a hole": 538.53, "LAK, whole hole": 538.51}, {"note": "Its form leaves a lasting rearrangement of the film.", "r²SCAN, whole hole": 538.53, "LAK, whole hole": 538.5}, {"member": "cell 4, site 73, O 163 (In2Ga)", "r²SCAN, half a hole": 538.49}, {"r²SCAN, whole hole": 538.45, "r²SCAN, half a hole": 538.66, "LAK, whole hole": 538.47}, {"r²SCAN, whole hole": 538.48, "r²SCAN, half a hole": 538.61, "LAK, whole hole": 538.44}, {"member": "cell 5, site 152, O 166 (InGaZn2)", "note": "Its form is shallow in r²SCAN, and may ionise in a larger cell.", "r²SCAN, whole hole": 538.63, "r²SCAN, half a hole": 538.91}, {"LAK, whole hole": 538.57}, {"member": "cell 5, site 74, O 106 (GaZn2)", "r²SCAN, whole hole": 538.83}, {"member": "cell 5, site 80, O 112 (GaZn3)", "r²SCAN, whole hole": 538.39, "r²SCAN, half a hole": 538.58, "LAK, whole hole": 538.33}, {"member": "cell 5, site 89, O 137 (In2Zn)", "note": "Its form leaves a lasting rearrangement of the film."}, {"r²SCAN, whole hole": 538.52, "r²SCAN, half a hole": 538.75, "LAK, whole hole": 538.49}, {"r²SCAN, whole hole": 538.18, "r²SCAN, half a hole": 538.25}, {"r²SCAN, whole hole": 538.61, "r²SCAN, half a hole": 538.67}, {"r²SCAN, whole hole": 538.03, "r²SCAN, half a hole": 538.06, "LAK, whole hole": 538.02}, {"r²SCAN, whole hole": 538.32, "r²SCAN, half a hole": 538.6}, {"member": "cell 6, site 149, O 152 (In3Ga)", "r²SCAN, whole hole": 538.44, "r²SCAN, half a hole": 538.64, "LAK, whole hole": 538.47}, {"member": "cell 6, site 161, O 95 (In2Ga)", "note": "Its form is shallow in r²SCAN, and may ionise in a larger cell.", "r²SCAN, whole hole": 538.41, "r²SCAN, half a hole": 538.48, "LAK, whole hole": 538.4}, {"member": "cell 6, site 166, O 114 (GaZn2)", "r²SCAN, whole hole": 538.42, "LAK, whole hole": 538.36}, {"member": "cell 6, site 73, O 163 (InGaZn2)", "note": "Its form is shallow in r²SCAN, and may ionise in a larger cell.", "r²SCAN, half a hole": 538.73}, {"member": "cell 6, site 92, O 166 (In2GaZn)", "r²SCAN, whole hole": 538.41, "r²SCAN, half a hole": 538.54, "LAK, whole hole": 538.39}, {"member": "cell 7, site 105, O 149 (InGaZn2)", "r²SCAN, whole hole": 538.33, "r²SCAN, half a hole": 538.47, "LAK, whole hole": 538.28}, {"member": "cell 7, site 114, O 113 (In2GaZn)", "r²SCAN, whole hole": 538.51, "LAK, whole hole": 538.5}, {"member": "cell 7, site 117, O 82 (GaZn2)", "r²SCAN, whole hole": 538.73, "r²SCAN, half a hole": 538.98}, {"member": "cell 7, site 124, O 110 (GaZn2)", "r²SCAN, half a hole": 538.94}, {"r²SCAN, half a hole": 539.15, "LAK, whole hole": 538.77}, {"r²SCAN, whole hole": 538.49, "r²SCAN, half a hole": 538.78, "LAK, whole hole": 538.48}, {"r²SCAN, whole hole": 538.6, "r²SCAN, half a hole": 538.75}, {"member": "cell 7, site 153, O 148 (InZn2)", "r²SCAN, whole hole": 538.47, "r²SCAN, half a hole": 538.57, "LAK, whole hole": 538.4}, {"r²SCAN, whole hole": 538.36, "r²SCAN, half a hole": 538.61, "LAK, whole hole": 538.32}, {"member": "cell 8, site 111, O 115 (InZn3)", "note": "Its form leaves a lasting rearrangement of the film.", "r²SCAN, whole hole": 538.16, "r²SCAN, half a hole": 538.37, "LAK, whole hole": 538.1}, {"member": "cell 8, site 114, O 78 (In2GaZn)", "r²SCAN, whole hole": 538.67, "r²SCAN, half a hole": 538.97, "LAK, whole hole": 538.64}, {"member": "cell 8, site 121, O 75 (In2Zn2)", "r²SCAN, half a hole": 538.66, "LAK, whole hole": 538.54}, {"note": "Its form leaves a lasting rearrangement of the film.", "r²SCAN, whole hole": 538.53, "r²SCAN, half a hole": 538.77, "LAK, whole hole": 538.48}, {"member": "cell 8, site 155, O 112 (InGaZn)", "r²SCAN, whole hole": 538.53, "r²SCAN, half a hole": 538.67, "LAK, whole hole": 538.53}, {"r²SCAN, whole hole": 538.39, "r²SCAN, half a hole": 538.4, "LAK, whole hole": 538.32}, {"member": "cell 8, site 93, O 72 (In2Ga)", "r²SCAN, whole hole": 538.83, "r²SCAN, half a hole": 538.99, "LAK, whole hole": 538.81}]}, {"quantity": "the change from the perfect film in the edge of the most changed O within 4 Å at charge 0, in eV", "methods_and_checks": ["Plane-wave PAW DFT in VASP 6.6.1, with the potentials In_d, Ga_d_GW, Zn, O and H, at 450 eV, in a periodic amorphous cell of about 72 metal atoms, made self-consistent at the one k-point (¼, ¼, ¼). Each run begins with a rough one in PBEsol, which in a charged cell gives a BRMIX warning, as it starts from neutral atoms. Every run is a single point at a structure that r²SCAN relaxed in our DFT code, in a cell that a learned potential had quenched. A defect's structure is a minimum from a search about one site. It needn't be the lowest there, nor its charge the stable one. Its O are matched to the perfect film's by the least movement, which also names any vacant site, and a distance from the defect is from the nearest of that site and its H. The O K edge is the absorption of X-rays by one O's 1s electron, in the dipole approximation, as the mean of three polarisations. The cell is made self-consistent, without spin, with a whole 1s electron or half of one taken from that O and from the cell, in the meta-GGA r²SCAN or LAK. With that density held, the empty levels are found at four special k-points. A line's energy is its level, plus the cost in total energy of the whole hole in the same functional, plus one constant for each method, which puts crystalline ZnO's highest peak at 537.6 eV, the median of seven published spectra, which span 1.1 eV. Lines are Gaussians, 1 eV wide at half height, and there are no vibrations or excitations of a second electron. Everything is for 528 to 548 eV. The edge is where the cross-section first reaches 0.25 Mb, the mean energy is weighted by it, and a peak is a maximum that stands out by 3% of the highest. An initial-state shift is the depth of r²SCAN's 1s level with no hole, less the mean in the perfect cell. For that, the levels of the half of the atoms that lie furthest from the defect are aligned with the perfect cell's. The O is the hydroxyl's, or at a vacancy the one within 4 Å whose level the vacancy changes most, up or down. It's compared with the O at the same site of the perfect film. A film's spectrum would be the mean over all its O. In, Ga and Zn count as bonded to O within 2.65, 2.35 and 2.5 Å, and to H within 2.45, 2.2 and 2.25, and H to O within 1.3. At three sites in r²SCAN with a whole hole, a 3×3×3 mesh in place of the four k-points changed the cross-section by 1% on average, and moved the edge and peaks by at most 0.1 eV, though a faint peak can come or go. No larger cell was tried, and no second code has repeated a spectrum. Six measured peaks of crystalline β-Ga₂O₃, In₂O₃ and Mg(OH)₂ were compared with our nearest ones. On the scale that we had fixed beforehand, from the highest peaks of ZnO and MgO, r²SCAN's with a whole hole were 1.0 eV off on average, or 30% of the peaks' spacing, which misses our bar of 15%. That matched different peaks of MgO, so after seeing the spectra we set the scale here on ZnO alone. On it the miss is 0.5 eV (15%) with a whole hole in either functional, which is no fresh test. Half a hole does as well on the oxides, but gives no separate first peak in the hydroxide. The heights weren't checked, and we found no measured spectrum of a film like these or of a defect."], "members": [{"r²SCAN, whole hole": -0.86, "r²SCAN, half a hole": -1.01, "LAK, whole hole": -0.86}, {"r²SCAN, whole hole": 0.06, "r²SCAN, half a hole": 0.02, "LAK, whole hole": 0.07}, {"r²SCAN, whole hole": 0.42, "r²SCAN, half a hole": 0.44, "LAK, whole hole": 0.45}, {"member": "cell 1, site 81, O 135 (In2GaZn)", "r²SCAN, whole hole": -0.45, "r²SCAN, half a hole": -0.54, "LAK, whole hole": -0.51}, {"member": "cell 1, site 94, O 139 (In3Zn)", "r²SCAN, whole hole": -0.43, "LAK, whole hole": -0.42}, {"r²SCAN, whole hole": 0.08, "r²SCAN, half a hole": 0.09, "LAK, whole hole": 0.05}, {"r²SCAN, half a hole": 0.04, "LAK, whole hole": 0.09}, {"r²SCAN, whole hole": 0.16, "r²SCAN, half a hole": 0.2}, {"r²SCAN, whole hole": 0.16}, {"member": "cell 2, site 134, O 106 (InGaZn2)", "r²SCAN, whole hole": 0.01, "r²SCAN, half a hole": -0.16, "LAK, whole hole": -0.03}, {"member": "cell 2, site 136, O 138 (InGaZn)", "note": "Its form is shallow in r²SCAN, and may ionise in a larger cell. Its form leaves a lasting rearrangement of the film.", "r²SCAN, whole hole": -0.3, "r²SCAN, half a hole": -0.37, "LAK, whole hole": -0.35}, {"member": "cell 2, site 148, O 112 (In2GaZn)", "r²SCAN, whole hole": -0.22, "LAK, whole hole": -0.21}, {"r²SCAN, whole hole": 0.02, "r²SCAN, half a hole": -0.06, "LAK, whole hole": 0.03}, {"member": "cell 2, site 83, O 110 (GaZn2)", "r²SCAN, whole hole": -0.45}, {"r²SCAN, half a hole": -0.71, "LAK, whole hole": -0.64}, {"member": "cell 3, site 109, O 81 (InZn3)", "note": "Its form is shallow in r²SCAN, and may ionise in a larger cell.", "r²SCAN, whole hole": 0.01, "r²SCAN, half a hole": -0.1, "LAK, whole hole": -0.01}, {"member": "cell 3, site 110, O 142 (In3Ga)", "r²SCAN, whole hole": -0.69, "LAK, whole hole": -0.68}, {"member": "cell 3, site 113, O 107 (Ga2Zn)", "note": "Its form leaves a lasting rearrangement of the film.", "r²SCAN, whole hole": -0.22, "r²SCAN, half a hole": -0.25}, {"r²SCAN, whole hole": 0.31, "r²SCAN, half a hole": 0.34, "LAK, whole hole": 0.3}, {"note": "Its form leaves a lasting rearrangement of the film.", "r²SCAN, whole hole": -0.87, "LAK, whole hole": -0.84}, {"r²SCAN, whole hole": -0.06, "LAK, whole hole": -0.05}, {"member": "cell 3, site 72, O 94 (InGa2)", "r²SCAN, whole hole": -0.99, "r²SCAN, half a hole": -1.08, "LAK, whole hole": -1.03}, {"member": "cell 3, site 99, O 85 (InGaZn)", "r²SCAN, whole hole": -0.18}, {"r²SCAN, whole hole": 0.03, "r²SCAN, half a hole": 0.04, "LAK, whole hole": 0.04}, {"member": "cell 4, site 106, O 112 (InGa3)"}, {"r²SCAN, whole hole": -0.54, "LAK, whole hole": -0.54}, {"r²SCAN, whole hole": 0.03, "r²SCAN, half a hole": 0.0, "LAK, whole hole": 0.03}, {"member": "cell 4, site 136, O 137 (In3Ga)", "note": "Its form is shallow in r²SCAN, and may ionise in a larger cell.", "r²SCAN, whole hole": -0.14, "r²SCAN, half a hole": -0.22}, {"note": "Its form leaves a lasting rearrangement of the film.", "r²SCAN, whole hole": -0.32}, {"member": "cell 4, site 73, O 163 (In2Ga)", "r²SCAN, whole hole": -0.57, "LAK, whole hole": -0.59}, {"r²SCAN, whole hole": -0.56, "r²SCAN, half a hole": -0.92, "LAK, whole hole": -0.6}, {"r²SCAN, whole hole": -0.31, "r²SCAN, half a hole": -0.42, "LAK, whole hole": -0.34}, {"member": "cell 5, site 152, O 166 (InGaZn2)", "note": "Its form is shallow in r²SCAN, and may ionise in a larger cell.", "r²SCAN, whole hole": -0.04, "r²SCAN, half a hole": -0.14, "LAK, whole hole": -0.06}, {"r²SCAN, whole hole": -0.04, "LAK, whole hole": -0.09}, {"member": "cell 5, site 74, O 106 (GaZn2)", "r²SCAN, whole hole": 0.22, "r²SCAN, half a hole": 0.07, "LAK, whole hole": 0.2}, {"member": "cell 5, site 80, O 112 (GaZn3)", "r²SCAN, whole hole": -0.09}, {"member": "cell 5, site 89, O 137 (In2Zn)", "note": "Its form leaves a lasting rearrangement of the film.", "r²SCAN, whole hole": -0.78, "r²SCAN, half a hole": -0.66, "LAK, whole hole": -0.89}, {"r²SCAN, half a hole": -0.1, "LAK, whole hole": -0.1}, {"r²SCAN, whole hole": -0.1, "r²SCAN, half a hole": -0.14}, {"r²SCAN, whole hole": -0.7, "r²SCAN, half a hole": -0.9, "LAK, whole hole": -0.74}, {"r²SCAN, whole hole": 0.09, "r²SCAN, half a hole": 0.02, "LAK, whole hole": 0.07}, {"r²SCAN, half a hole": -0.25}, {"member": "cell 6, site 149, O 152 (In3Ga)", "r²SCAN, whole hole": -0.41, "r²SCAN, half a hole": -0.59, "LAK, whole hole": -0.44}, {"member": "cell 6, site 161, O 95 (In2Ga)", "note": "Its form is shallow in r²SCAN, and may ionise in a larger cell.", "r²SCAN, half a hole": -0.46}, {"member": "cell 6, site 166, O 114 (GaZn2)", "r²SCAN, whole hole": -0.03, "r²SCAN, half a hole": -0.14, "LAK, whole hole": -0.03}, {"member": "cell 6, site 73, O 163 (InGaZn2)", "note": "Its form is shallow in r²SCAN, and may ionise in a larger cell.", "r²SCAN, whole hole": -0.66, "r²SCAN, half a hole": -0.72, "LAK, whole hole": -0.66}, {"member": "cell 6, site 92, O 166 (In2GaZn)", "r²SCAN, whole hole": -0.1}, {"member": "cell 7, site 105, O 149 (InGaZn2)", "r²SCAN, whole hole": -0.21, "LAK, whole hole": -0.22}, {"member": "cell 7, site 114, O 113 (In2GaZn)", "r²SCAN, half a hole": -0.21}, {"member": "cell 7, site 117, O 82 (GaZn2)", "r²SCAN, whole hole": -0.37}, {"member": "cell 7, site 124, O 110 (GaZn2)", "r²SCAN, whole hole": -0.2, "r²SCAN, half a hole": -0.49}, {"LAK, whole hole": 0.25}, {"r²SCAN, whole hole": -1.11, "r²SCAN, half a hole": -1.43, "LAK, whole hole": -1.08}, {"r²SCAN, whole hole": -0.87, "r²SCAN, half a hole": -1.11, "LAK, whole hole": -0.87}, {"member": "cell 7, site 153, O 148 (InZn2)", "r²SCAN, half a hole": 0.06}, {"r²SCAN, whole hole": 0.31, "LAK, whole hole": 0.32}, {"member": "cell 8, site 111, O 115 (InZn3)", "note": "Its form leaves a lasting rearrangement of the film.", "r²SCAN, whole hole": -0.61}, {"member": "cell 8, site 114, O 78 (In2GaZn)", "r²SCAN, whole hole": -0.53, "r²SCAN, half a hole": -0.7, "LAK, whole hole": -0.58}, {"member": "cell 8, site 121, O 75 (In2Zn2)", "r²SCAN, whole hole": 0.08, "r²SCAN, half a hole": 0.06, "LAK, whole hole": 0.08}, {"note": "Its form leaves a lasting rearrangement of the film.", "r²SCAN, whole hole": -0.2, "LAK, whole hole": -0.21}, {"member": "cell 8, site 155, O 112 (InGaZn)", "LAK, whole hole": -0.08}, {"r²SCAN, whole hole": -0.22, "r²SCAN, half a hole": -0.3}, {"member": "cell 8, site 93, O 72 (In2Ga)", "r²SCAN, whole hole": 0.14, "LAK, whole hole": 0.14}]}, {"quantity": "the change from the perfect film in the mean energy of the most changed O within 4 Å at charge 0, in eV", "methods_and_checks": ["Plane-wave PAW DFT in VASP 6.6.1, with the potentials In_d, Ga_d_GW, Zn, O and H, at 450 eV, in a periodic amorphous cell of about 72 metal atoms, made self-consistent at the one k-point (¼, ¼, ¼). Each run begins with a rough one in PBEsol, which in a charged cell gives a BRMIX warning, as it starts from neutral atoms. Every run is a single point at a structure that r²SCAN relaxed in our DFT code, in a cell that a learned potential had quenched. A defect's structure is a minimum from a search about one site. It needn't be the lowest there, nor its charge the stable one. Its O are matched to the perfect film's by the least movement, which also names any vacant site, and a distance from the defect is from the nearest of that site and its H. The O K edge is the absorption of X-rays by one O's 1s electron, in the dipole approximation, as the mean of three polarisations. The cell is made self-consistent, without spin, with a whole 1s electron or half of one taken from that O and from the cell, in the meta-GGA r²SCAN or LAK. With that density held, the empty levels are found at four special k-points. A line's energy is its level, plus the cost in total energy of the whole hole in the same functional, plus one constant for each method, which puts crystalline ZnO's highest peak at 537.6 eV, the median of seven published spectra, which span 1.1 eV. Lines are Gaussians, 1 eV wide at half height, and there are no vibrations or excitations of a second electron. Everything is for 528 to 548 eV. The edge is where the cross-section first reaches 0.25 Mb, the mean energy is weighted by it, and a peak is a maximum that stands out by 3% of the highest. An initial-state shift is the depth of r²SCAN's 1s level with no hole, less the mean in the perfect cell. For that, the levels of the half of the atoms that lie furthest from the defect are aligned with the perfect cell's. The O is the hydroxyl's, or at a vacancy the one within 4 Å whose level the vacancy changes most, up or down. It's compared with the O at the same site of the perfect film. A film's spectrum would be the mean over all its O. In, Ga and Zn count as bonded to O within 2.65, 2.35 and 2.5 Å, and to H within 2.45, 2.2 and 2.25, and H to O within 1.3. At three sites in r²SCAN with a whole hole, a 3×3×3 mesh in place of the four k-points changed the cross-section by 1% on average, and moved the edge and peaks by at most 0.1 eV, though a faint peak can come or go. No larger cell was tried, and no second code has repeated a spectrum. Six measured peaks of crystalline β-Ga₂O₃, In₂O₃ and Mg(OH)₂ were compared with our nearest ones. On the scale that we had fixed beforehand, from the highest peaks of ZnO and MgO, r²SCAN's with a whole hole were 1.0 eV off on average, or 30% of the peaks' spacing, which misses our bar of 15%. That matched different peaks of MgO, so after seeing the spectra we set the scale here on ZnO alone. On it the miss is 0.5 eV (15%) with a whole hole in either functional, which is no fresh test. Half a hole does as well on the oxides, but gives no separate first peak in the hydroxide. The heights weren't checked, and we found no measured spectrum of a film like these or of a defect."], "members": [{"r²SCAN, whole hole": 0.25, "r²SCAN, half a hole": 0.2, "LAK, whole hole": 0.24}, {"r²SCAN, whole hole": -0.07, "r²SCAN, half a hole": -0.14, "LAK, whole hole": -0.06}, {"r²SCAN, whole hole": 0.1, "r²SCAN, half a hole": 0.16, "LAK, whole hole": 0.1}, {"member": "cell 1, site 81, O 135 (In2GaZn)", "r²SCAN, half a hole": -0.4, "LAK, whole hole": -0.18}, {"member": "cell 1, site 94, O 139 (In3Zn)", "r²SCAN, whole hole": -0.46, "LAK, whole hole": -0.44}, {"r²SCAN, whole hole": 0.61, "r²SCAN, half a hole": 0.49}, {"r²SCAN, whole hole": 0.08, "r²SCAN, half a hole": 0.08, "LAK, whole hole": 0.08}, {"r²SCAN, whole hole": -0.07, "r²SCAN, half a hole": -0.18, "LAK, whole hole": -0.06}, {"r²SCAN, half a hole": -0.25}, {"member": "cell 2, site 134, O 106 (InGaZn2)", "r²SCAN, whole hole": -0.16, "r²SCAN, half a hole": -0.24}, {"member": "cell 2, site 136, O 138 (InGaZn)", "note": "Its form is shallow in r²SCAN, and may ionise in a larger cell. Its form leaves a lasting rearrangement of the film.", "r²SCAN, half a hole": 0.25}, {"member": "cell 2, site 148, O 112 (In2GaZn)", "r²SCAN, whole hole": 0.01, "LAK, whole hole": 0.01}, {"r²SCAN, whole hole": 0.03, "r²SCAN, half a hole": -0.07, "LAK, whole hole": 0.07}, {"member": "cell 2, site 83, O 110 (GaZn2)", "r²SCAN, whole hole": 0.46, "r²SCAN, half a hole": 0.42, "LAK, whole hole": 0.43}, {"r²SCAN, whole hole": -0.52, "r²SCAN, half a hole": -0.53, "LAK, whole hole": -0.56}, {"member": "cell 3, site 109, O 81 (InZn3)", "note": "Its form is shallow in r²SCAN, and may ionise in a larger cell.", "r²SCAN, whole hole": -0.52, "r²SCAN, half a hole": -0.57, "LAK, whole hole": -0.54}, {"member": "cell 3, site 110, O 142 (In3Ga)", "r²SCAN, whole hole": 0.03, "r²SCAN, half a hole": -0.06, "LAK, whole hole": 0.01}, {"member": "cell 3, site 113, O 107 (Ga2Zn)", "note": "Its form leaves a lasting rearrangement of the film.", "r²SCAN, whole hole": -0.03, "r²SCAN, half a hole": 0.02, "LAK, whole hole": -0.04}, {"LAK, whole hole": -0.16}, {"note": "Its form leaves a lasting rearrangement of the film.", "r²SCAN, whole hole": -0.09, "r²SCAN, half a hole": -0.18, "LAK, whole hole": -0.05}, {"member": "cell 3, site 72, O 94 (InGa2)", "r²SCAN, whole hole": 0.14, "r²SCAN, half a hole": -0.05}, {"member": "cell 3, site 99, O 85 (InGaZn)", "r²SCAN, half a hole": -0.16}, {"r²SCAN, whole hole": 0.02, "r²SCAN, half a hole": -0.07, "LAK, whole hole": 0.03}, {"member": "cell 4, site 106, O 112 (InGa3)", "r²SCAN, whole hole": -0.06, "r²SCAN, half a hole": -0.14, "LAK, whole hole": -0.06}, {"r²SCAN, whole hole": -0.03, "LAK, whole hole": -0.02}, {"r²SCAN, half a hole": -0.21}, {"member": "cell 4, site 136, O 137 (In3Ga)", "note": "Its form is shallow in r²SCAN, and may ionise in a larger cell.", "r²SCAN, whole hole": -0.22, "r²SCAN, half a hole": -0.47, "LAK, whole hole": -0.21}, {"note": "Its form leaves a lasting rearrangement of the film.", "r²SCAN, half a hole": 0.14, "LAK, whole hole": 0.22}, {"member": "cell 4, site 73, O 163 (In2Ga)", "r²SCAN, whole hole": 0.08, "r²SCAN, half a hole": -0.04, "LAK, whole hole": 0.08}, {"r²SCAN, whole hole": -0.1, "r²SCAN, half a hole": -0.21, "LAK, whole hole": -0.09}, {"r²SCAN, half a hole": -0.33, "LAK, whole hole": -0.22}, {"member": "cell 5, site 152, O 166 (InGaZn2)", "note": "Its form is shallow in r²SCAN, and may ionise in a larger cell.", "r²SCAN, whole hole": 0.0, "r²SCAN, half a hole": -0.08, "LAK, whole hole": 0.01}, {"r²SCAN, half a hole": -0.22, "LAK, whole hole": -0.09}, {"member": "cell 5, site 74, O 106 (GaZn2)", "r²SCAN, whole hole": 0.16, "LAK, whole hole": 0.14}, {"member": "cell 5, site 80, O 112 (GaZn3)", "r²SCAN, half a hole": -0.26, "LAK, whole hole": -0.14}, {"member": "cell 5, site 89, O 137 (In2Zn)", "note": "Its form leaves a lasting rearrangement of the film.", "r²SCAN, whole hole": 0.18, "r²SCAN, half a hole": 0.03}, {"r²SCAN, whole hole": 0.33, "r²SCAN, half a hole": 0.37, "LAK, whole hole": 0.32}, {"r²SCAN, half a hole": -0.16, "LAK, whole hole": -0.14}, {"r²SCAN, whole hole": 0.06, "r²SCAN, half a hole": -0.06, "LAK, whole hole": 0.05}, {"r²SCAN, half a hole": -0.31, "LAK, whole hole": -0.32}, {"r²SCAN, whole hole": 0.05, "r²SCAN, half a hole": 0.0, "LAK, whole hole": 0.05}, {"member": "cell 6, site 149, O 152 (In3Ga)", "r²SCAN, whole hole": -0.16, "LAK, whole hole": -0.18}, {"member": "cell 6, site 161, O 95 (In2Ga)", "note": "Its form is shallow in r²SCAN, and may ionise in a larger cell.", "r²SCAN, whole hole": -0.03, "LAK, whole hole": -0.02}, {"member": "cell 6, site 166, O 114 (GaZn2)", "r²SCAN, whole hole": -0.16, "r²SCAN, half a hole": -0.22, "LAK, whole hole": -0.18}, {"member": "cell 6, site 73, O 163 (InGaZn2)", "note": "Its form is shallow in r²SCAN, and may ionise in a larger cell.", "r²SCAN, whole hole": -0.21, "r²SCAN, half a hole": -0.42, "LAK, whole hole": -0.22}, {"member": "cell 6, site 92, O 166 (In2GaZn)", "r²SCAN, whole hole": -0.14, "r²SCAN, half a hole": -0.2}, {"member": "cell 7, site 105, O 149 (InGaZn2)", "r²SCAN, whole hole": -0.47, "r²SCAN, half a hole": -0.58}, {"member": "cell 7, site 114, O 113 (In2GaZn)", "r²SCAN, whole hole": -0.07, "LAK, whole hole": -0.05}, {"member": "cell 7, site 117, O 82 (GaZn2)", "r²SCAN, half a hole": 0.05}, {"member": "cell 7, site 124, O 110 (GaZn2)", "r²SCAN, half a hole": 0.0}, {"r²SCAN, whole hole": 0.21, "r²SCAN, half a hole": 0.24, "LAK, whole hole": 0.22}, {"r²SCAN, half a hole": -0.21, "LAK, whole hole": -0.1}, {"r²SCAN, whole hole": -0.2, "r²SCAN, half a hole": -0.4, "LAK, whole hole": -0.21}, {"member": "cell 7, site 153, O 148 (InZn2)", "r²SCAN, half a hole": -0.42}, {"r²SCAN, whole hole": -0.26, "r²SCAN, half a hole": -0.3, "LAK, whole hole": -0.22}, {"member": "cell 8, site 111, O 115 (InZn3)", "note": "Its form leaves a lasting rearrangement of the film.", "r²SCAN, whole hole": -0.46, "r²SCAN, half a hole": -0.51, "LAK, whole hole": -0.46}, {"member": "cell 8, site 114, O 78 (In2GaZn)", "r²SCAN, whole hole": 0.04, "r²SCAN, half a hole": -0.04, "LAK, whole hole": 0.04}, {"member": "cell 8, site 121, O 75 (In2Zn2)", "r²SCAN, whole hole": -0.22, "LAK, whole hole": -0.22}, {"note": "Its form leaves a lasting rearrangement of the film.", "r²SCAN, whole hole": -0.07, "r²SCAN, half a hole": -0.22, "LAK, whole hole": -0.04}, {"member": "cell 8, site 155, O 112 (InGaZn)", "r²SCAN, whole hole": -0.16, "r²SCAN, half a hole": -0.21}, {"r²SCAN, whole hole": -0.09, "LAK, whole hole": -0.09}, {"member": "cell 8, site 93, O 72 (In2Ga)", "r²SCAN, half a hole": 0.06}]}]}